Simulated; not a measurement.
{"material": "Ga in hcp Co at 750 K", "family": "solutes at the grain boundaries of liners, plugs and other chip metals", "design": {"metal": "hcp Co", "solute": "Ga", "kelvin": 750}, "subject": "A solute's segregation to high-angle grain boundaries of a metal", "method": "The DFT code: r²SCAN with PAW at 420 eV and Gaussian smearing of 0.2 eV, extrapolated to none, with spin where the host is Co, and a starting spin on solutes that may keep one. One solute lies in a crystal of 96 to 128 atoms, or at one of three high-angle boundaries in a periodic bicrystal of 80 to 112. The learned potential PET-OMat (or PET-MAD, for Ti, and for O and F in Co, Mo and W) picks up to four sites at each, and DFT relaxes them. The boundaries' widths, the harmonic vibrations and the thermal expansion come from such a potential. White and Coghlan's isotherm combines the sites. Each energy is corrected, from DFT's stress, for the strain that the cell would release if the grain could swell or the boundary widen. The boundary's stiffness is the potential's.", "check_against_measurements": {"summary": "No usable free energy of one solute was found measured in any of these metals, so the checks are on others. On fourteen pairs in Cu, Ni, Al, Pt and Nb, the change between two solutes was 0.28 eV off, against 0.46 for predicting no change, and on ten in Fe it was 0.55 against 0.35, mostly since P and S were 1.1 and 0.7 eV too strong, with nearly every large change in the right direction. The measured values were about 0.6 of ours, so the error grows with the strength. Four pairs in hcp metals were checked, which is too few for a verdict. Ca and Y in Mg (−0.37 and −0.25 eV) were near the −0.32 and −0.27 that we derived from single boundaries' profiles (Mouhib 2024, whose own value from the peak is about −0.16, and Robson 2016). Co and Cr in Zr were too strong by 1.2 and 0.5 eV, against tracer diffusion's −0.07 and 0 (Corvalán Moya 2007), and the cause is unchecked. In an as-grown Ru film, which needn't be at equilibrium, one impurity that segregates in our calculation wasn't enriched at the boundaries (Wang and co-workers). Nothing checks the deepest site or the added volume, and the clean boundaries' energies, which the reports print, failed a check against hot metals, by threefold in W and Mo.", "properties": {"free energy of segregation to the boundaries": {"bar": "unchecked", "least_change_taken_as_resolved": "0.7 eV"}}, "failed": {"a clean boundary's energy": "an error in a change of 0.60 in the logarithm, against a bar of 0.30 and 0.50 for predicting no change"}}, "limits": "Three ordered boundaries stand for a polycrystal's. The sites fill independently, so solutes neither attract nor repel one another, beyond their own images 5 to 10 Å away. Whether the solute would dissolve or precipitate isn't tested. A site is set aside if the boundary rebuilds around it and stays so without the solute. In the small cell one grain can slide about 1 Å towards a solute. Such sites are kept, and their number is rough. A solute with no preference comes out near −0.05 eV, since the sites that are counted can make several monolayers. The boundaries in Ti, hcp Co and Au include twins or other boundaries of low energy, since some that are more general rebuild in the potential. r²SCAN in the DFT code gives hcp Co a fault of −75 mJ/m², against a measured 27 (Korner 1983), and magnetises Pd, which is held nonmagnetic here. The causes are unchecked. A solute with spin starts from one state in each cell, and no lower one is sought. In test cells of non-magnetic metals, of which only Cu's had a grain boundary, other starts lowered none by more than 0.13 eV, except Co in Au (0.7 eV). At the twist boundaries of Ti and hcp Co, the k-mesh lacks some of the cell's symmetry along its long axis, which the DFT code may warn of. The effect wasn't measured.", "values": [{"property": "volume that one dissolved atom adds", "value": 3.021, "unit": "Å³"}, {"property": "free energy of segregation to the boundaries", "value": -0.095, "unit": "eV"}, {"property": "segregation energy at the deepest site that was calculated", "value": -0.233, "unit": "eV"}], "free_energy_of_segregation_eV_by_kelvin": {"400": -0.08, "500": -0.084, "600": -0.088, "700": -0.093, "800": -0.097, "900": -0.102}, "report": "Co is hcp here, with a = 2.471 Å, c = 4.017 Å and a bulk modulus of 233 GPa, and is ferromagnetic, with 1.88 µB an atom.\nIn the grain, Ga (in place of one Co, 12 neighbours at 2.50 Å and the next at 3.50) changes the volume by +3.02 Å³, or +28% of one Co atom's. The learned potential PET-OMat relaxed that cell, and r²SCAN relaxed it further.\nThe energy to move one Ga from the grain to each site, without vibrations, so that a negative one attracts it. The learned potential PET-OMat picked and first relaxed these sites, and r²SCAN in the DFT code relaxed them further wherever its forces asked for that. A site's number names a place in that clean boundary, and is the same for every solute in this metal. Its count can take in other sites that are nearly alike.\n  (11-22) twin, clean 0.46 J/m² at 0 K:\n    -0.12 eV, counted as 9.9 sites/nm² (in place of one Co, 0.0 Å from site 3, with like sites only 2.48 Å apart, 12 neighbours at 2.51–2.58 Å and the next at 3.46)\n    -0.06 eV, counted as 19.8 sites/nm² (in place of one Co, 0.0 Å from site 1, with like sites only 2.31 Å apart, 11 neighbours at 2.39–2.57 Å and the next at 3.39)\n    +0.02 eV, counted as 49.5 sites/nm² (in place of one Co, 0.0 Å from site 2, with like sites only 2.46 Å apart, 12 neighbours at 2.48–2.57 Å and the next at 3.43)\n    Sites set aside, since the metal stayed rebuilt in the potential once the solute was gone: 1.\n  (10-13) twin, clean 0.31 J/m² at 0 K:\n    -0.23 eV, counted as 5.3 sites/nm² (in place of one Co, 0.0 Å from site 4, with like sites only 2.47 Å apart, 12 neighbours at 2.52–2.58 Å and the next at 3.52)\n    -0.06 eV, counted as 10.7 sites/nm² (in place of one Co, 0.0 Å from site 1, with like sites only 2.33 Å apart, 11 neighbours at 2.39–2.52 Å and the next at 3.39)\n    -0.03 eV, counted as 32.1 sites/nm² (in place of one Co, 0.0 Å from site 2, with like sites only 2.47 Å apart, 12 neighbours at 2.46–2.61 Å and the next at 3.45)\n  Σ7(0001) twist, clean 0.39 J/m² at 0 K:\n    +0.10 eV, counted as 16.2 sites/nm² (in place of one Co, 0.2 Å from site 1, with like sites only 2.26 Å apart, 10 neighbours at 2.32–2.56 Å and the next at 3.03)\n    +0.13 eV, counted as 5.4 sites/nm² (in place of one Co, 0.0 Å from site 3, 12 neighbours at 2.45–2.55 Å and the next at 3.49)\n    +0.16 eV, counted as 16.2 sites/nm² (in place of one Co, 0.1 Å from site 2, with like sites only 2.35 Å apart, 12 neighbours at 2.36–2.80 Å and the next at 3.13)\nTo the three boundaries together, at 750 K and a quarter of a monolayer, the free energy of segregation is -0.09 eV. It would be -0.12 without the vibrations and thermal expansion, which are the learned potential's, on the structures that it relaxed.", "cells": [{"cell": "clean grain", "dft_version": "0.2.0", "k_mesh": [7, 7, 5], "energy_eV": -492626.2541884353, "stress_GPa": [[-0.0817, 0.0, -0.0], [0.0, -0.0817, -0.0], [-0.0, -0.0, -0.3744]], "total_site_moment_bohr_magnetons": 180.86, "start_made_by": "the ideal lattice", "start_angstrom": {"symbols": ["Co", "Co", "Co", "Co", "Co", "Co", "Co", "Co", "Co", "Co", "Co", "Co", "Co", "Co", "Co", "Co", "Co", "Co", "Co", "Co", "Co", "Co", "Co", "Co", "Co", "Co", "Co", "Co", "Co", "Co", "Co", "Co", "Co", "Co", "Co", "Co", "Co", "Co", "Co", "Co", "Co", "Co", "Co", "Co", "Co", "Co", "Co", "Co", "Co", "Co", "Co", "Co", "Co", "Co", "Co", "Co", "Co", "Co", "Co", "Co", "Co", "Co", "Co", "Co", "Co", "Co", "Co", "Co", "Co", "Co", "Co", "Co", "Co", "Co", "Co", "Co", "Co", "Co", "Co", "Co", "Co", "Co", "Co", "Co", "Co", "Co", "Co", "Co", "Co", "Co", "Co", "Co", "Co", "Co", "Co", "Co"], "cell": [[9.8848, 0.0, 0.0], [-4.9424, 8.560488, 0.0], [0.0, 0.0, 12.0507]], "positions": [[0.0, 0.0, 0.0], [0.0, 1.426748, 2.00845], [0.0, 0.0, 4.0169], [0.0, 1.426748, 6.02535], [0.0, 0.0, 8.0338], [0.0, 1.426748, 10.04225], [-1.2356, 2.140122, 0.0], [-1.2356, 3.56687, 2.00845], [-1.2356, 2.140122, 4.0169], [-1.2356, 3.56687, 6.02535], [-1.2356, 2.140122, 8.0338], [-1.2356, 3.56687, 10.04225], [-2.4712, 4.280244, 0.0], [-2.4712, 5.706992, 2.00845], [-2.4712, 4.280244, 4.0169], [-2.4712, 5.706992, 6.02535], [-2.4712, 4.280244, 8.0338], [-2.4712, 5.706992, 10.04225], [-3.7068, 6.420366, 0.0], [-3.7068, 7.847114, 2.00845], [-3.7068, 6.420366, 4.0169], [-3.7068, 7.847114, 6.02535], [-3.7068, 6.420366, 8.0338], [-3.7068, 7.847114, 10.04225], [2.4712, 0.0, 0.0], [2.4712, 1.426748, 2.00845], [2.4712, 0.0, 4.0169], [2.4712, 1.426748, 6.02535], [2.4712, 0.0, 8.0338], [2.4712, 1.426748, 10.04225], [1.2356, 2.140122, 0.0], [1.2356, 3.56687, 2.00845], [1.2356, 2.140122, 4.0169], [1.2356, 3.56687, 6.02535], [1.2356, 2.140122, 8.0338], [1.2356, 3.56687, 10.04225], [0.0, 4.280244, 0.0], [0.0, 5.706992, 2.00845], [0.0, 4.280244, 4.0169], [0.0, 5.706992, 6.02535], [0.0, 4.280244, 8.0338], [0.0, 5.706992, 10.04225], [-1.2356, 6.420366, 0.0], [-1.2356, 7.847114, 2.00845], [-1.2356, 6.420366, 4.0169], [-1.2356, 7.847114, 6.02535], [-1.2356, 6.420366, 8.0338], [-1.2356, 7.847114, 10.04225], [4.9424, 0.0, 0.0], [4.9424, 1.426748, 2.00845], [4.9424, 0.0, 4.0169], [4.9424, 1.426748, 6.02535], [4.9424, 0.0, 8.0338], [4.9424, 1.426748, 10.04225], [3.7068, 2.140122, 0.0], [3.7068, 3.56687, 2.00845], [3.7068, 2.140122, 4.0169], [3.7068, 3.56687, 6.02535], [3.7068, 2.140122, 8.0338], [3.7068, 3.56687, 10.04225], [2.4712, 4.280244, 0.0], [2.4712, 5.706992, 2.00845], [2.4712, 4.280244, 4.0169], [2.4712, 5.706992, 6.02535], [2.4712, 4.280244, 8.0338], [2.4712, 5.706992, 10.04225], [1.2356, 6.420366, 0.0], [1.2356, 7.847114, 2.00845], [1.2356, 6.420366, 4.0169], [1.2356, 7.847114, 6.02535], [1.2356, 6.420366, 8.0338], [1.2356, 7.847114, 10.04225], [7.4136, 0.0, 0.0], [7.4136, 1.426748, 2.00845], [7.4136, 0.0, 4.0169], [7.4136, 1.426748, 6.02535], [7.4136, 0.0, 8.0338], [7.4136, 1.426748, 10.04225], [6.178, 2.140122, 0.0], [6.178, 3.56687, 2.00845], [6.178, 2.140122, 4.0169], [6.178, 3.56687, 6.02535], [6.178, 2.140122, 8.0338], [6.178, 3.56687, 10.04225], [4.9424, 4.280244, 0.0], [4.9424, 5.706992, 2.00845], [4.9424, 4.280244, 4.0169], [4.9424, 5.706992, 6.02535], [4.9424, 4.280244, 8.0338], [4.9424, 5.706992, 10.04225], [3.7068, 6.420366, 0.0], [3.7068, 7.847114, 2.00845], [3.7068, 6.420366, 4.0169], [3.7068, 7.847114, 6.02535], [3.7068, 6.420366, 8.0338], [3.7068, 7.847114, 10.04225]]}, "relaxed_by_dft_angstrom": {"symbols": ["Co", "Co", "Co", "Co", "Co", "Co", "Co", "Co", "Co", "Co", "Co", "Co", "Co", "Co", "Co", "Co", "Co", "Co", "Co", "Co", "Co", "Co", "Co", "Co", "Co", "Co", "Co", "Co", "Co", "Co", "Co", "Co", "Co", "Co", "Co", "Co", "Co", "Co", "Co", "Co", "Co", "Co", "Co", "Co", "Co", "Co", "Co", "Co", "Co", "Co", "Co", "Co", "Co", "Co", "Co", "Co", "Co", "Co", "Co", "Co", "Co", "Co", "Co", "Co", "Co", "Co", "Co", "Co", "Co", "Co", "Co", "Co", "Co", "Co", "Co", "Co", "Co", "Co", "Co", "Co", "Co", "Co", "Co", "Co", "Co", "Co", "Co", "Co", "Co", "Co", "Co", "Co", "Co", "Co", "Co", "Co"], "cell": [[9.8848, 0.0, 0.0], [-4.9424, 8.560488, 0.0], [0.0, 0.0, 12.0507]], "positions": [[-0.0, 0.0, -0.0], [-0.0, 1.426748, 2.00845], [-0.0, 0.0, 4.0169], [-0.0, 1.426748, 6.02535], [-0.0, 0.0, 8.0338], [-0.0, 1.426748, 10.04225], [-1.2356, 2.140122, -0.0], [-1.2356, 3.56687, 2.00845], [-1.2356, 2.140122, 4.0169], [-1.2356, 3.56687, 6.02535], [-1.2356, 2.140122, 8.0338], [-1.2356, 3.56687, 10.04225], [-2.4712, 4.280244, -0.0], [-2.4712, 5.706992, 2.00845], [-2.4712, 4.280244, 4.0169], [-2.4712, 5.706992, 6.02535], [-2.4712, 4.280244, 8.0338], [-2.4712, 5.706992, 10.04225], [-3.7068, 6.420366, -0.0], [-3.7068, 7.847114, 2.00845], [-3.7068, 6.420366, 4.0169], [-3.7068, 7.847114, 6.02535], [-3.7068, 6.420366, 8.0338], [-3.7068, 7.847114, 10.04225], [2.4712, 0.0, -0.0], [2.4712, 1.426748, 2.00845], [2.4712, 0.0, 4.0169], [2.4712, 1.426748, 6.02535], [2.4712, 0.0, 8.0338], [2.4712, 1.426748, 10.04225], [1.2356, 2.140122, -0.0], [1.2356, 3.56687, 2.00845], [1.2356, 2.140122, 4.0169], [1.2356, 3.56687, 6.02535], [1.2356, 2.140122, 8.0338], [1.2356, 3.56687, 10.04225], [-0.0, 4.280244, -0.0], [-0.0, 5.706992, 2.00845], [-0.0, 4.280244, 4.0169], [-0.0, 5.706992, 6.02535], [-0.0, 4.280244, 8.0338], [-0.0, 5.706992, 10.04225], [-1.2356, 6.420366, -0.0], [-1.2356, 7.847114, 2.00845], [-1.2356, 6.420366, 4.0169], [-1.2356, 7.847114, 6.02535], [-1.2356, 6.420366, 8.0338], [-1.2356, 7.847114, 10.04225], [4.9424, 0.0, -0.0], [4.9424, 1.426748, 2.00845], [4.9424, 0.0, 4.0169], [4.9424, 1.426748, 6.02535], [4.9424, 0.0, 8.0338], [4.9424, 1.426748, 10.04225], [3.7068, 2.140122, -0.0], [3.7068, 3.56687, 2.00845], [3.7068, 2.140122, 4.0169], [3.7068, 3.56687, 6.02535], [3.7068, 2.140122, 8.0338], [3.7068, 3.56687, 10.04225], [2.4712, 4.280244, -0.0], [2.4712, 5.706992, 2.00845], [2.4712, 4.280244, 4.0169], [2.4712, 5.706992, 6.02535], [2.4712, 4.280244, 8.0338], [2.4712, 5.706992, 10.04225], [1.2356, 6.420366, -0.0], [1.2356, 7.847114, 2.00845], [1.2356, 6.420366, 4.0169], [1.2356, 7.847114, 6.02535], [1.2356, 6.420366, 8.0338], [1.2356, 7.847114, 10.04225], [7.4136, 0.0, -0.0], [7.4136, 1.426748, 2.00845], [7.4136, 0.0, 4.0169], [7.4136, 1.426748, 6.02535], [7.4136, 0.0, 8.0338], [7.4136, 1.426748, 10.04225], [6.178, 2.140122, -0.0], [6.178, 3.56687, 2.00845], [6.178, 2.140122, 4.0169], [6.178, 3.56687, 6.02535], [6.178, 2.140122, 8.0338], [6.178, 3.56687, 10.04225], [4.9424, 4.280244, -0.0], [4.9424, 5.706992, 2.00845], [4.9424, 4.280244, 4.0169], [4.9424, 5.706992, 6.02535], [4.9424, 4.280244, 8.0338], [4.9424, 5.706992, 10.04225], [3.7068, 6.420366, -0.0], [3.7068, 7.847114, 2.00845], [3.7068, 6.420366, 4.0169], [3.7068, 7.847114, 6.02535], [3.7068, 6.420366, 8.0338], [3.7068, 7.847114, 10.04225]]}}, {"cell": "grain with one Ga", "site": "in place of one Co, 12 neighbours at 2.50 Å and the next at 3.50", "energy_from_the_grain_eV": 0.0, "dft_version": "0.2.0", "k_mesh": [7, 7, 5], "energy_eV": -491285.1766057223, "stress_GPa": [[-0.8057, -0.0, -0.0], [-0.0, -0.8057, -0.0], [-0.0, -0.0, -0.994]], "total_site_moment_bohr_magnetons": 178.5, "start_made_by": "relaxation in the learned potential PET-OMat", "start_angstrom": {"symbols": ["Ga", "Co", "Co", "Co", "Co", "Co", "Co", "Co", "Co", "Co", "Co", "Co", "Co", "Co", "Co", "Co", "Co", "Co", "Co", "Co", "Co", "Co", "Co", "Co", "Co", "Co", "Co", "Co", "Co", "Co", "Co", "Co", "Co", "Co", "Co", "Co", "Co", "Co", "Co", "Co", "Co", "Co", "Co", "Co", "Co", "Co", "Co", "Co", "Co", "Co", "Co", "Co", "Co", "Co", "Co", "Co", "Co", "Co", "Co", "Co", "Co", "Co", "Co", "Co", "Co", "Co", "Co", "Co", "Co", "Co", "Co", "Co", "Co", "Co", "Co", "Co", "Co", "Co", "Co", "Co", "Co", "Co", "Co", "Co", "Co", "Co", "Co", "Co", "Co", "Co", "Co", "Co", "Co", "Co", "Co", "Co"], "cell": [[9.8848, 0.0, 0.0], [-4.9424, 8.560488, 0.0], [0.0, 0.0, 12.0507]], "positions": [[0.000944, 0.003896, 0.004883], [0.000944, 1.448384, 2.057123], [0.000944, 0.003896, 4.031304], [0.000944, 1.4326, 6.030233], [0.000944, 0.003896, 8.029162], [0.000944, 1.448384, 10.003343], [-1.250916, 2.174951, 0.004883], [-1.234961, 3.574688, 2.017138], [-1.236721, 2.146577, 4.025428], [-1.234384, 3.572224, 6.030233], [-1.236721, 2.146577, 8.035038], [-1.234961, 3.574688, 10.043328], [-2.467752, 4.285586, 0.004883], [-2.467012, 5.708663, 2.017138], [-2.470574, 4.283957, 4.024576], [-2.468858, 5.710395, 6.030233], [-2.470574, 4.283957, 8.03589], [-2.467012, 5.708663, 10.043328], [-3.687197, 6.394715, 0.004883], [-3.690493, 7.842141, 2.057123], [-3.704672, 6.421194, 4.025428], [-3.704162, 7.850033, 6.030233], [-3.704672, 6.421194, 8.035038], [-3.690493, 7.842141, 10.003343], [2.507062, 0.002511, 0.004883], [2.474379, 1.431935, 2.011686], [2.475393, 0.004405, 4.025428], [2.472463, 1.430829, 6.030233], [2.475393, 0.004405, 8.035038], [2.474379, 1.431935, 10.04878], [1.252804, 2.174951, 0.004883], [1.236849, 3.574688, 2.017138], [1.238609, 2.146577, 4.025428], [1.236272, 3.572224, 6.030233], [1.238609, 2.146577, 8.035038], [1.236849, 3.574688, 10.043328], [0.000944, 4.289042, 0.004883], [0.000944, 5.710888, 2.015848], [0.000944, 4.28491, 4.02315], [0.000944, 5.710888, 6.030233], [0.000944, 4.28491, 8.037316], [0.000944, 5.710888, 10.044619], [-1.230411, 6.421812, 0.004883], [-1.231107, 7.849314, 2.017138], [-1.233989, 6.423877, 4.02315], [-1.23353, 7.850046, 6.030233], [-1.233989, 6.423877, 8.037316], [-1.231107, 7.849314, 10.043328], [4.943344, 0.001005, 0.004883], [4.943344, 1.429898, 2.015323], [4.943344, 0.004263, 4.024576], [4.943344, 1.431284, 6.030233], [4.943344, 0.004263, 8.03589], [4.943344, 1.429898, 10.045143], [3.711417, 2.146139, 0.004883], [3.707098, 3.57114, 2.015323], [3.707435, 2.14384, 4.021227], [3.708298, 3.570447, 6.030233], [3.707435, 2.14384, 8.039239], [3.707098, 3.57114, 10.045143], [2.46964, 4.285586, 0.004883], [2.4689, 5.708663, 2.017138], [2.472462, 4.283957, 4.024576], [2.470746, 5.710395, 6.030233], [2.472462, 4.283957, 8.03589], [2.4689, 5.708663, 10.043328], [1.232299, 6.421812, 0.004883], [1.232995, 7.849314, 2.017138], [1.235877, 6.423877, 4.02315], [1.235418, 7.850046, 6.030233], [1.235877, 6.423877, 8.037316], [1.232995, 7.849314, 10.043328], [7.379626, 0.002511, 0.004883], [7.412309, 1.431935, 2.011686], [7.411295, 0.004405, 4.025428], [7.414225, 1.430829, 6.030233], [7.411295, 0.004405, 8.035038], [7.412309, 1.431935, 10.04878], [6.175271, 2.146139, 0.004883], [6.17959, 3.57114, 2.015323], [6.179253, 2.14384, 4.021227], [6.17839, 3.570447, 6.030233], [6.179253, 2.14384, 8.039239], [6.17959, 3.57114, 10.045143], [4.943344, 4.279899, 0.004883], [4.943344, 5.708307, 2.011686], [4.943344, 4.284497, 4.021227], [4.943344, 5.71052, 6.030233], [4.943344, 4.284497, 8.039239], [4.943344, 5.708307, 10.04878], [3.689085, 6.394715, 0.004883], [3.692381, 7.842141, 2.057123], [3.70656, 6.421194, 4.025428], [3.70605, 7.850033, 6.030233], [3.70656, 6.421194, 8.035038], [3.692381, 7.842141, 10.003343]]}, "relaxed_by_dft_angstrom": {"symbols": ["Ga", "Co", "Co", "Co", "Co", "Co", "Co", "Co", "Co", "Co", "Co", "Co", "Co", "Co", "Co", "Co", "Co", "Co", "Co", "Co", "Co", "Co", "Co", "Co", "Co", "Co", "Co", "Co", "Co", "Co", "Co", "Co", "Co", "Co", "Co", "Co", "Co", "Co", "Co", "Co", "Co", "Co", "Co", "Co", "Co", "Co", "Co", "Co", "Co", "Co", "Co", "Co", "Co", "Co", "Co", "Co", "Co", "Co", "Co", "Co", "Co", "Co", "Co", "Co", "Co", "Co", "Co", "Co", "Co", "Co", "Co", "Co", "Co", "Co", "Co", "Co", "Co", "Co", "Co", "Co", "Co", "Co", "Co", "Co", "Co", "Co", "Co", "Co", "Co", "Co", "Co", "Co", "Co", "Co", "Co", "Co"], "cell": [[9.8848, 0.0, 0.0], [-4.9424, 8.560488, 0.0], [0.0, 0.0, 12.0507]], "positions": [[0.000944, 0.003896, 0.004883], [0.000944, 1.441428, 2.053434], [0.000944, 0.003896, 4.068761], [0.000944, 1.439273, 6.030233], [0.000944, 0.003896, 7.991705], [0.000944, 1.441428, 10.007032], [-1.24358, 2.171728, 0.004883], [-1.235467, 3.576747, 2.012482], [-1.236384, 2.144922, 4.011928], [-1.236326, 3.571981, 6.030233], [-1.236384, 2.144922, 8.048538], [-1.235467, 3.576747, 10.047984], [-2.474201, 4.281863, 0.004883], [-2.465482, 5.707196, 2.012482], [-2.469173, 4.284766, 4.020257], [-2.470039, 5.708835, 6.030233], [-2.469173, 4.284766, 8.040209], [-2.465482, 5.707196, 10.047984], [-3.686321, 6.402679, 0.004883], [-3.696517, 7.845618, 2.053434], [-3.705937, 6.422314, 4.011928], [-3.698383, 7.846696, 6.030233], [-3.705937, 6.422314, 8.048538], [-3.696517, 7.845618, 10.007032], [2.500603, -0.00223, 0.004883], [2.480369, 1.435393, 2.017375], [2.473791, 0.004941, 4.011928], [2.470631, 1.429771, 6.030233], [2.473791, 0.004941, 8.048538], [2.480369, 1.435393, 10.043091], [1.245468, 2.171728, 0.004883], [1.237355, 3.576747, 2.012482], [1.238272, 2.144922, 4.011928], [1.238214, 3.571981, 6.030233], [1.238272, 2.144922, 8.048538], [1.237355, 3.576747, 10.047984], [0.000944, 4.297625, 0.004883], [0.000944, 5.710888, 2.02485], [0.000944, 4.284039, 4.029148], [0.000944, 5.710888, 6.030233], [0.000944, 4.284039, 8.031318], [0.000944, 5.710888, 10.035616], [-1.222978, 6.41752, 0.004883], [-1.229071, 7.848723, 2.012482], [-1.234744, 6.424313, 4.029148], [-1.232769, 7.85185, 6.030233], [-1.234744, 6.424313, 8.031318], [-1.229071, 7.848723, 10.047984], [4.943344, 0.008451, 0.004883], [4.943344, 1.431086, 2.015111], [4.943344, 0.002646, 4.020257], [4.943344, 1.429888, 6.030233], [4.943344, 0.002646, 8.040209], [4.943344, 1.431086, 10.045355], [3.712656, 2.146854, 0.004883], [3.708126, 3.570546, 2.015111], [3.708064, 2.144203, 4.026258], [3.707089, 3.571145, 6.030233], [3.708064, 2.144203, 8.034208], [3.708126, 3.570546, 10.045355], [2.476089, 4.281863, 0.004883], [2.46737, 5.707196, 2.012482], [2.471061, 4.284766, 4.020257], [2.471927, 5.708835, 6.030233], [2.471061, 4.284766, 8.040209], [2.46737, 5.707196, 10.047984], [1.224866, 6.41752, 0.004883], [1.230959, 7.848723, 2.012482], [1.236632, 6.424313, 4.029148], [1.234657, 7.85185, 6.030233], [1.236632, 6.424313, 8.031318], [1.230959, 7.848723, 10.047984], [7.386085, -0.00223, 0.004883], [7.406319, 1.435393, 2.017375], [7.412897, 0.004941, 4.011928], [7.416057, 1.429771, 6.030233], [7.412897, 0.004941, 8.048538], [7.406319, 1.435393, 10.043091], [6.174032, 2.146854, 0.004883], [6.178562, 3.570546, 2.015111], [6.178624, 2.144203, 4.026258], [6.179599, 3.571145, 6.030233], [6.178624, 2.144203, 8.034208], [6.178562, 3.570546, 10.045355], [4.943344, 4.278469, 0.004883], [4.943344, 5.701391, 2.017375], [4.943344, 4.28377, 4.026258], [4.943344, 5.712636, 6.030233], [4.943344, 4.28377, 8.034208], [4.943344, 5.701391, 10.043091], [3.688209, 6.402679, 0.004883], [3.698405, 7.845618, 2.053434], [3.707825, 6.422314, 4.011928], [3.700271, 7.846696, 6.030233], [3.707825, 6.422314, 8.048538], [3.698405, 7.845618, 10.007032]]}}, {"cell": "clean (11-22) twin boundary", "dft_version": "0.2.0", "k_mesh": [5, 5, 2], "energy_eV": -410519.5424346271, "stress_GPa": [[1.3604, -0.0, -0.0], [-0.0, 0.4799, -0.1752], [-0.0, -0.1752, 0.0908]], "total_site_moment_bohr_magnetons": 152.52, "start_made_by": "relaxation in the learned potential PET-OMat", "start_angstrom": {"symbols": ["Co", "Co", "Co", "Co", "Co", "Co", "Co", "Co", "Co", "Co", "Co", "Co", "Co", "Co", "Co", "Co", "Co", "Co", "Co", "Co", "Co", "Co", "Co", "Co", "Co", "Co", "Co", "Co", "Co", "Co", "Co", "Co", "Co", "Co", "Co", "Co", "Co", "Co", "Co", "Co", "Co", "Co", "Co", "Co", "Co", "Co", "Co", "Co", "Co", "Co", "Co", "Co", "Co", "Co", "Co", "Co", "Co", "Co", "Co", "Co", "Co", "Co", "Co", "Co", "Co", "Co", "Co", "Co", "Co", "Co", "Co", "Co", "Co", "Co", "Co", "Co", "Co", "Co", "Co", "Co"], "cell": [[4.280244, 4.716176, -0.0], [-4.280244, 4.716176, -0.0], [0.0, 0.786029, 21.322806]], "positions": [[0.723944, 2.575243, 16.57412], [1.429356, 4.933331, 16.57412], [-1.423323, 6.639956, 17.659697], [-0.703622, 8.998044, 17.659697], [-3.556902, 5.983425, 18.693677], [1.429957, 3.625337, 18.693677], [2.86173, 5.321001, 19.757704], [-0.70843, 7.679089, 19.757704], [0.722395, 4.665199, 20.803039], [-2.849339, 7.023287, 20.803039], [2.862517, 3.218918, 0.538792], [-0.709217, 5.577006, 0.538792], [0.721608, 2.563116, 1.584127], [-2.848552, 4.921204, 1.584127], [-1.41678, 6.616868, 2.648154], [3.570079, 4.25878, 2.648154], [0.716799, 1.244161, 3.682134], [1.4365, 3.602249, 3.682134], [-1.416178, 5.308874, 4.767712], [-0.710766, 7.666962, 4.767712], [3.580911, 5.60091, 15.579038], [-1.427612, 7.958998, 15.579038], [0.703545, 3.863299, 14.423604], [-2.830489, 6.221387, 14.423604], [-1.425213, 7.945922, 13.262714], [-0.701731, 5.587834, 13.262714], [0.724181, 2.568097, 12.275909], [1.429119, 4.926185, 12.275909], [-1.421159, 6.626844, 11.177672], [-0.705785, 8.984932, 11.177672], [0.718963, 1.257273, 10.164159], [1.434337, 3.615361, 10.164159], [-1.415941, 5.31602, 9.065922], [-0.711003, 7.674108, 9.065922], [0.714909, 4.65437, 8.079118], [1.438391, 2.296283, 8.079118], [2.843667, 4.020818, 6.918227], [-0.690367, 6.378906, 6.918227], [1.440789, 2.283207, 5.762793], [-3.567734, 4.641295, 5.762793], [0.723944, 7.291419, 16.57412], [-2.850888, 4.933331, 16.57412], [2.856921, 6.639956, 17.659697], [-0.703622, 4.281868, 17.659697], [0.723342, 5.983425, 18.693677], [1.429957, 8.341513, 18.693677], [-1.418514, 5.321001, 19.757704], [-0.70843, 2.962913, 19.757704], [0.722395, 9.381375, 20.803039], [1.430905, 7.023287, 20.803039], [-1.417727, 3.218918, 0.538792], [-0.709217, 0.86083, 0.538792], [0.721608, 7.279292, 1.584127], [1.431692, 4.921204, 1.584127], [-1.41678, 1.900692, 2.648154], [-0.710165, 4.25878, 2.648154], [0.716799, 5.960337, 3.682134], [-2.843743, 3.602249, 3.682134], [2.864065, 5.308874, 4.767712], [-0.710766, 2.950786, 4.767712], [-0.699333, 5.60091, 15.579038], [-1.427612, 3.242822, 15.579038], [0.703545, 8.579475, 14.423604], [1.449755, 6.221387, 14.423604], [-1.425213, 3.229747, 13.262714], [3.578513, 5.587834, 13.262714], [0.724181, 7.284273, 12.275909], [-2.851125, 4.926185, 12.275909], [2.859085, 6.626844, 11.177672], [-0.705785, 4.268756, 11.177672], [0.718963, 5.973449, 10.164159], [-2.845907, 3.615361, 10.164159], [2.864303, 5.31602, 9.065922], [-0.711003, 2.957932, 9.065922], [-3.565335, 4.65437, 8.079118], [1.438391, 7.012458, 8.079118], [-1.436577, 4.020818, 6.918227], [-0.690367, 1.66273, 6.918227], [1.440789, 6.999383, 5.762793], [0.71251, 4.641295, 5.762793]]}, "relaxed_by_dft_angstrom": {"symbols": ["Co", "Co", "Co", "Co", "Co", "Co", "Co", "Co", "Co", "Co", "Co", "Co", "Co", "Co", "Co", "Co", "Co", "Co", "Co", "Co", "Co", "Co", "Co", "Co", "Co", "Co", "Co", "Co", "Co", "Co", "Co", "Co", "Co", "Co", "Co", "Co", "Co", "Co", "Co", "Co", "Co", "Co", "Co", "Co", "Co", "Co", "Co", "Co", "Co", "Co", "Co", "Co", "Co", "Co", "Co", "Co", "Co", "Co", "Co", "Co", "Co", "Co", "Co", "Co", "Co", "Co", "Co", "Co", "Co", "Co", "Co", "Co", "Co", "Co", "Co", "Co", "Co", "Co", "Co", "Co"], "cell": [[4.280244, 4.716176, 0.0], [-4.280244, 4.716176, 0.0], [0.0, 0.786029, 21.322806]], "positions": [[0.732962, 2.529974, 16.562484], [1.420337, 4.888062, 16.562484], [-1.426936, 6.599823, 17.658093], [-0.700009, 8.957911, 17.658093], [-3.56011, 5.962594, 18.68955], [1.433165, 3.604506, 18.68955], [2.861705, 5.31477, 19.758347], [-0.708406, 7.672858, 19.758347], [0.724321, 4.660887, 20.80102], [-2.851266, 7.018975, 20.80102], [2.864443, 3.22323, 0.540811], [-0.711144, 5.581318, 0.540811], [0.721583, 2.569347, 1.583484], [-2.848528, 4.927435, 1.583484], [-1.419988, 6.637699, 2.652281], [3.573287, 4.279611, 2.652281], [0.713186, 1.284294, 3.683738], [1.440113, 3.642382, 3.683738], [-1.40716, 5.354143, 4.779347], [-0.719785, 7.712231, 4.779347], [3.563577, 5.572901, 15.574572], [-1.410278, 7.930989, 15.574572], [0.697778, 3.814383, 14.421093], [-2.824722, 6.172471, 14.421093], [-1.410593, 7.943969, 13.262418], [-0.716351, 5.585881, 13.262418], [0.733114, 2.537089, 12.284213], [1.420186, 4.895177, 12.284213], [-1.429402, 6.611504, 11.176826], [-0.697543, 8.969592, 11.176826], [0.71072, 1.272613, 10.165005], [1.442579, 3.630701, 10.165005], [-1.407008, 5.347028, 9.057618], [-0.719936, 7.705116, 9.057618], [0.729529, 4.656324, 8.079413], [1.423771, 2.298236, 8.079413], [2.8379, 4.069734, 6.920738], [-0.6846, 6.427822, 6.920738], [1.423455, 2.311216, 5.76726], [-3.5504, 4.669304, 5.76726], [0.732962, 7.24615, 16.562484], [-2.859907, 4.888062, 16.562484], [2.853308, 6.599823, 17.658093], [-0.700009, 4.241735, 17.658093], [0.720134, 5.962594, 18.68955], [1.433165, 8.320682, 18.68955], [-1.418539, 5.31477, 19.758347], [-0.708406, 2.956682, 19.758347], [0.724321, 9.377063, 20.80102], [1.428978, 7.018975, 20.80102], [-1.415801, 3.22323, 0.540811], [-0.711144, 0.865142, 0.540811], [0.721583, 7.285523, 1.583484], [1.431716, 4.927435, 1.583484], [-1.419988, 1.921523, 2.652281], [-0.706957, 4.279611, 2.652281], [0.713186, 6.00047, 3.683738], [-2.840131, 3.642382, 3.683738], [2.873084, 5.354143, 4.779347], [-0.719785, 2.996055, 4.779347], [-0.716667, 5.572901, 15.574572], [-1.410278, 3.214813, 15.574572], [0.697778, 8.530559, 14.421093], [1.455522, 6.172471, 14.421093], [-1.410593, 3.227793, 13.262418], [3.563893, 5.585881, 13.262418], [0.733114, 7.253265, 12.284213], [-2.860058, 4.895177, 12.284213], [2.850842, 6.611504, 11.176826], [-0.697543, 4.253416, 11.176826], [0.71072, 5.988789, 10.165005], [-2.837665, 3.630701, 10.165005], [2.873236, 5.347028, 9.057618], [-0.719936, 2.98894, 9.057618], [-3.550715, 4.656324, 8.079413], [1.423771, 7.014412, 8.079413], [-1.442344, 4.069734, 6.920738], [-0.6846, 1.711646, 6.920738], [1.423455, 7.027392, 5.76726], [0.729844, 4.669304, 5.76726]]}}, {"cell": "(11-22) twin boundary with one Ga", "site": "in place of one Co, 0.0 Å from site 3, with like sites only 2.48 Å apart, 12 neighbours at 2.51–2.58 Å and the next at 3.46", "energy_from_the_grain_eV": -0.119, "dft_version": "0.2.0", "k_mesh": [5, 5, 2], "energy_eV": -409178.5847083306, "stress_GPa": [[0.506, -0.0188, -0.0105], [-0.0188, -0.1632, 0.0261], [-0.0105, 0.0261, -0.7091]], "total_site_moment_bohr_magnetons": 149.79, "start_made_by": "relaxation in the learned potential PET-OMat", "start_angstrom": {"symbols": ["Co", "Co", "Co", "Co", "Co", "Co", "Co", "Co", "Co", "Co", "Co", "Co", "Co", "Co", "Co", "Co", "Co", "Co", "Co", "Co", "Co", "Co", "Co", "Co", "Co", "Co", "Co", "Co", "Co", "Co", "Co", "Co", "Co", "Co", "Co", "Co", "Co", "Co", "Co", "Co", "Co", "Co", "Co", "Co", "Co", "Co", "Co", "Co", "Co", "Co", "Co", "Co", "Co", "Co", "Co", "Co", "Co", "Co", "Co", "Co", "Co", "Co", "Co", "Ga", "Co", "Co", "Co", "Co", "Co", "Co", "Co", "Co", "Co", "Co", "Co", "Co", "Co", "Co", "Co", "Co"], "cell": [[4.280244, 4.716176, 0.0], [-4.280244, 4.716176, 0.0], [0.0, 0.786029, 21.322806]], "positions": [[0.740147, 2.532889, 16.578866], [1.428944, 4.874107, 16.602789], [-1.424219, 6.598587, 17.673586], [-0.696258, 8.953997, 17.676624], [-3.557008, 5.963954, 18.703504], [1.43659, 3.608016, 18.700315], [2.864659, 5.316532, 19.771504], [-0.706333, 7.672712, 19.77133], [0.727277, 4.65966, 20.811973], [-2.847955, 7.017108, 20.813715], [2.866853, 3.222353, 0.550363], [-0.707384, 5.580778, 0.550375], [0.723779, 2.568495, 1.591737], [-2.845296, 4.926984, 1.590637], [-1.417591, 6.636541, 2.658914], [3.576627, 4.278671, 2.658339], [0.715639, 1.282439, 3.6893], [1.443757, 3.640974, 3.688245], [-1.404316, 5.353207, 4.783268], [-0.716576, 7.712081, 4.782288], [3.604827, 5.561423, 15.597742], [-1.404622, 7.929815, 15.585289], [0.685896, 3.764226, 14.425637], [-2.820984, 6.178316, 14.425356], [-1.405574, 7.951989, 13.26278], [-0.739527, 5.579443, 13.255683], [0.739843, 2.547882, 12.277822], [1.429921, 4.888439, 12.252783], [-1.427267, 6.61959, 11.171521], [-0.692799, 8.97411, 11.168406], [0.713579, 1.283371, 10.161526], [1.445734, 3.64262, 10.164018], [-1.40382, 5.356812, 9.054408], [-0.718086, 7.714323, 9.05492], [0.732838, 4.664556, 8.078803], [1.426068, 2.307198, 8.076631], [2.840294, 4.072912, 6.921386], [-0.680477, 6.431045, 6.920531], [1.427244, 2.308125, 5.768754], [-3.548025, 4.665597, 5.76959], [0.724791, 7.266686, 16.600171], [-2.852923, 4.894042, 16.574465], [2.859144, 6.595862, 17.67056], [-0.694884, 4.237859, 17.674544], [0.721928, 5.964824, 18.706333], [1.437762, 8.320906, 18.704129], [-1.415532, 5.315342, 19.771364], [-0.705012, 2.956425, 19.769128], [0.726318, 9.376533, 20.811978], [1.432268, 7.019146, 20.812595], [-1.413197, 3.222431, 0.550084], [-0.707973, 0.865118, 0.55032], [0.7242, 7.284586, 1.591697], [1.435197, 4.926526, 1.59134], [-1.417491, 1.920193, 2.659082], [-0.703846, 4.278788, 2.658285], [0.715364, 5.998515, 3.68885], [-2.836371, 3.641388, 3.688076], [2.876168, 5.353101, 4.78291], [-0.716254, 2.996271, 4.782338], [-0.742092, 5.556309, 15.589621], [-1.399615, 3.226932, 15.596898], [0.708075, 8.565742, 14.425469], [1.465479, 6.140999, 14.426337], [-1.401379, 3.251362, 13.249862], [3.605833, 5.584237, 13.248785], [0.724806, 7.280833, 12.256518], [-2.85305, 4.908838, 12.281272], [2.855913, 6.616859, 11.175728], [-0.691955, 4.258435, 11.17028], [0.713162, 6.000081, 10.157968], [-2.832872, 3.639849, 10.159957], [2.875811, 5.357867, 9.055029], [-0.717407, 2.997362, 9.056959], [-3.547983, 4.666654, 8.078923], [1.425254, 7.024759, 8.076341], [-1.43999, 4.073026, 6.921855], [-0.681255, 1.714891, 6.920906], [1.427666, 7.024524, 5.767348], [0.732585, 4.666307, 5.769451]]}, "relaxed_by_dft_angstrom": {"symbols": ["Co", "Co", "Co", "Co", "Co", "Co", "Co", "Co", "Co", "Co", "Co", "Co", "Co", "Co", "Co", "Co", "Co", "Co", "Co", "Co", "Co", "Co", "Co", "Co", "Co", "Co", "Co", "Co", "Co", "Co", "Co", "Co", "Co", "Co", "Co", "Co", "Co", "Co", "Co", "Co", "Co", "Co", "Co", "Co", "Co", "Co", "Co", "Co", "Co", "Co", "Co", "Co", "Co", "Co", "Co", "Co", "Co", "Co", "Co", "Co", "Co", "Co", "Co", "Ga", "Co", "Co", "Co", "Co", "Co", "Co", "Co", "Co", "Co", "Co", "Co", "Co", "Co", "Co", "Co", "Co"], "cell": [[4.280244, 4.716176, 0.0], [-4.280244, 4.716176, 0.0], [0.0, 0.786029, 21.322806]], "positions": [[0.733759, 2.526293, 16.590659], [1.435334, 4.865431, 16.598133], [-1.422909, 6.59366, 17.677643], [-0.700225, 8.939866, 17.677735], [-3.559406, 5.958754, 18.708154], [1.438362, 3.588914, 18.705448], [2.863953, 5.309534, 19.779154], [-0.706292, 7.659666, 19.772693], [0.726109, 4.659049, 20.816836], [-2.847977, 7.011213, 20.815955], [2.864206, 3.223887, 0.553528], [-0.706799, 5.579379, 0.553067], [0.721013, 2.572532, 1.592378], [-2.844502, 4.928529, 1.591409], [-1.422236, 6.639866, 2.658111], [3.579071, 4.279734, 2.656708], [0.711015, 1.296562, 3.689078], [1.445167, 3.653471, 3.688877], [-1.40728, 5.367992, 4.783317], [-0.718094, 7.72448, 4.783076], [3.606652, 5.543871, 15.592949], [-1.397942, 7.908865, 15.587302], [0.702377, 3.750191, 14.42922], [-2.792319, 6.172299, 14.428027], [-1.399376, 7.957079, 13.264124], [-0.716631, 5.566288, 13.246915], [0.73646, 2.555316, 12.268816], [1.436303, 4.89407, 12.258424], [-1.426024, 6.622998, 11.167196], [-0.69653, 8.967788, 11.167602], [0.71126, 1.285194, 10.16047], [1.448124, 3.634483, 10.1578], [-1.402198, 5.355785, 9.050884], [-0.722005, 7.70967, 9.048832], [0.733796, 4.654502, 8.073873], [1.424004, 2.289904, 8.075603], [2.837429, 4.084947, 6.916505], [-0.680975, 6.44403, 6.91736], [1.424693, 2.324597, 5.76312], [-3.550338, 4.681305, 5.76466], [0.719929, 7.269606, 16.618701], [-2.861189, 4.896696, 16.594834], [2.857659, 6.595962, 17.687687], [-0.700767, 4.22189, 17.680389], [0.721703, 5.949304, 18.712959], [1.433679, 8.303437, 18.704403], [-1.417232, 5.31011, 19.774654], [-0.703852, 2.948542, 19.776276], [0.724706, 9.376072, 20.817549], [1.4322, 7.010706, 20.812878], [-1.415917, 3.226149, 0.554422], [-0.707534, 0.863435, 0.552309], [0.72159, 7.28888, 1.591549], [1.435813, 4.928193, 1.590121], [-1.422691, 1.924018, 2.658172], [-0.701024, 4.279845, 2.657511], [0.711547, 6.012668, 3.689155], [-2.835825, 3.653677, 3.68894], [2.873972, 5.36693, 4.783176], [-0.719257, 3.009245, 4.78393], [-0.721584, 5.515516, 15.593239], [-1.411046, 3.208664, 15.596257], [0.74246, 8.584092, 14.428363], [1.448412, 6.170374, 14.427065], [-1.409405, 3.257493, 13.25747], [3.611418, 5.589844, 13.253396], [0.721683, 7.300796, 12.240942], [-2.859113, 4.925131, 12.262661], [2.854564, 6.625294, 11.159426], [-0.696089, 4.249484, 11.163935], [0.712376, 5.992363, 10.154767], [-2.836141, 3.634154, 10.156863], [2.877028, 5.357601, 9.046308], [-0.717494, 2.997803, 9.044521], [-3.550294, 4.658331, 8.076379], [1.423394, 7.011079, 8.079494], [-1.444224, 4.088289, 6.917589], [-0.683609, 1.727865, 6.917638], [1.425019, 7.039004, 5.76522], [0.729146, 4.68175, 5.762231]]}}, {"cell": "(11-22) twin boundary with one Ga", "site": "in place of one Co, 0.0 Å from site 1, with like sites only 2.31 Å apart, 11 neighbours at 2.39–2.57 Å and the next at 3.39", "energy_from_the_grain_eV": -0.061, "dft_version": "0.2.0", "k_mesh": [5, 5, 2], "energy_eV": -409178.5252958017, "stress_GPa": [[0.6007, 0.0782, -0.0581], [0.0782, -0.1402, -0.0975], [-0.0581, -0.0975, -0.7962]], "total_site_moment_bohr_magnetons": 149.88, "start_made_by": "relaxation in the learned potential PET-OMat", "start_angstrom": {"symbols": ["Co", "Co", "Co", "Co", "Co", "Co", "Co", "Co", "Co", "Co", "Co", "Co", "Co", "Co", "Co", "Co", "Co", "Co", "Co", "Co", "Co", "Co", "Co", "Co", "Co", "Co", "Co", "Co", "Co", "Co", "Co", "Co", "Co", "Co", "Co", "Co", "Co", "Co", "Co", "Co", "Co", "Co", "Co", "Co", "Co", "Co", "Co", "Co", "Co", "Co", "Co", "Co", "Co", "Co", "Co", "Co", "Co", "Co", "Co", "Co", "Co", "Co", "Co", "Co", "Co", "Co", "Co", "Co", "Co", "Co", "Co", "Co", "Co", "Co", "Co", "Ga", "Co", "Co", "Co", "Co"], "cell": [[4.280244, 4.716176, 0.0], [-4.280244, 4.716176, 0.0], [0.0, 0.786029, 21.322806]], "positions": [[0.734974, 2.533822, 16.571789], [1.423053, 4.892451, 16.571483], [-1.425292, 6.604511, 17.665696], [-0.697162, 8.96332, 17.664422], [-3.558662, 5.967876, 18.694983], [1.436391, 3.609932, 18.694], [2.863459, 5.320264, 19.7617], [-0.705021, 7.679087, 19.760823], [0.72609, 4.666571, 20.801705], [-2.847726, 7.025968, 20.801657], [2.866903, 3.229487, 0.539804], [-0.707186, 5.587772, 0.539126], [0.723698, 2.577433, 1.581213], [-2.844991, 4.937042, 1.577635], [-1.417601, 6.645476, 2.646503], [3.576572, 4.288203, 2.646633], [0.717799, 1.292524, 3.678704], [1.44336, 3.650145, 3.679691], [-1.403598, 5.362257, 4.770762], [-0.719513, 7.721829, 4.769948], [3.566708, 5.578193, 15.585172], [-1.409269, 7.935352, 15.586174], [0.699247, 3.813032, 14.434561], [-2.823861, 6.172853, 14.436601], [-1.408015, 7.934006, 13.277302], [-0.715109, 5.579773, 13.27859], [0.736074, 2.527523, 12.299795], [1.423815, 4.887638, 12.302834], [-1.422258, 6.603221, 11.193613], [-0.690763, 8.965823, 11.201954], [0.720696, 1.266392, 10.181816], [1.45105, 3.617922, 10.183181], [-1.394081, 5.338838, 9.071706], [-0.741508, 7.71297, 9.086135], [0.72983, 4.607703, 8.087082], [1.43952, 2.290592, 8.091521], [2.847174, 4.068437, 6.919204], [-0.695689, 6.418966, 6.900183], [1.426783, 2.32, 5.769614], [-3.550799, 4.686103, 5.754726], [0.734436, 7.2504, 16.571955], [-2.857198, 4.892354, 16.571646], [2.854797, 6.604611, 17.665303], [-0.696718, 4.246791, 17.664393], [0.721955, 5.967511, 18.694896], [1.436204, 8.326168, 18.693974], [-1.416887, 5.320441, 19.761451], [-0.705347, 2.962962, 19.760794], [0.726214, 9.383453, 20.80147], [1.432358, 7.025585, 20.801063], [-1.413973, 3.229912, 0.539923], [-0.707558, 0.872702, 0.539147], [0.724242, 7.293015, 1.578984], [1.436048, 4.933932, 1.57829], [-1.416518, 1.927223, 2.64825], [-0.704361, 4.286813, 2.646278], [0.715575, 6.005785, 3.671512], [-2.837594, 3.650159, 3.674614], [2.878325, 5.36096, 4.773709], [-0.712703, 3.007004, 4.76867], [-0.714367, 5.578248, 15.585861], [-1.409893, 3.218971, 15.586179], [0.69982, 8.530129, 14.433224], [1.457181, 6.170612, 14.435106], [-1.40675, 3.216581, 13.277222], [3.565583, 5.580126, 13.276383], [0.736612, 7.244859, 12.304059], [-2.855768, 4.88614, 12.298017], [2.856471, 6.605383, 11.191048], [-0.695467, 4.246616, 11.199097], [0.712289, 5.954364, 10.20718], [-2.833777, 3.646551, 10.205811], [2.894343, 5.304426, 9.086653], [-0.681509, 2.985958, 9.087297], [-3.543492, 4.69846, 8.07034], [1.41611, 7.010194, 8.083241], [-1.438153, 4.091957, 6.901552], [-0.65899, 1.72182, 6.899621], [1.419275, 7.036369, 5.704747], [0.737141, 4.675427, 5.766018]]}, "relaxed_by_dft_angstrom": {"symbols": ["Co", "Co", "Co", "Co", "Co", "Co", "Co", "Co", "Co", "Co", "Co", "Co", "Co", "Co", "Co", "Co", "Co", "Co", "Co", "Co", "Co", "Co", "Co", "Co", "Co", "Co", "Co", "Co", "Co", "Co", "Co", "Co", "Co", "Co", "Co", "Co", "Co", "Co", "Co", "Co", "Co", "Co", "Co", "Co", "Co", "Co", "Co", "Co", "Co", "Co", "Co", "Co", "Co", "Co", "Co", "Co", "Co", "Co", "Co", "Co", "Co", "Co", "Co", "Co", "Co", "Co", "Co", "Co", "Co", "Co", "Co", "Co", "Co", "Co", "Co", "Ga", "Co", "Co", "Co", "Co"], "cell": [[4.280244, 4.716176, 0.0], [-4.280244, 4.716176, 0.0], [0.0, 0.786029, 21.322806]], "positions": [[0.735396, 2.525906, 16.571505], [1.421788, 4.88426, 16.571295], [-1.426902, 6.59703, 17.665188], [-0.6956, 8.955759, 17.666149], [-3.561269, 5.966693, 18.69591], [1.438146, 3.608161, 18.69511], [2.861038, 5.318195, 19.762899], [-0.705174, 7.675936, 19.762598], [0.723682, 4.664662, 20.799986], [-2.848082, 7.023422, 20.800658], [2.864019, 3.233328, 0.539178], [-0.708419, 5.589602, 0.538507], [0.720375, 2.582826, 1.578146], [-2.848861, 4.939373, 1.575092], [-1.421555, 6.645407, 2.64239], [3.572921, 4.288059, 2.642523], [0.714681, 1.296531, 3.675787], [1.437268, 3.65074, 3.677453], [-1.40691, 5.371028, 4.773895], [-0.728838, 7.725409, 4.76039], [3.566002, 5.570398, 15.589885], [-1.407872, 7.93065, 15.591799], [0.70054, 3.806916, 14.438428], [-2.822168, 6.166662, 14.437195], [-1.406502, 7.93784, 13.282234], [-0.711378, 5.595998, 13.2755], [0.740374, 2.531866, 12.304533], [1.424409, 4.899373, 12.29718], [-1.419752, 6.609847, 11.196823], [-0.689966, 8.975221, 11.20454], [0.733516, 1.258283, 10.190997], [1.450239, 3.615024, 10.193125], [-1.39015, 5.330204, 9.084278], [-0.734687, 7.713779, 9.075753], [0.741441, 4.617017, 8.076044], [1.449325, 2.296659, 8.095027], [2.854698, 4.074944, 6.908034], [-0.694905, 6.418208, 6.905305], [1.422307, 2.321675, 5.775066], [-3.556802, 4.689233, 5.744394], [0.735219, 7.241834, 16.571028], [-2.857592, 4.884012, 16.571034], [2.853103, 6.597235, 17.665917], [-0.695779, 4.239477, 17.665412], [0.718536, 5.966667, 18.696066], [1.437997, 8.324156, 18.69532], [-1.419017, 5.318474, 19.762444], [-0.70483, 2.959744, 19.762229], [0.723582, 9.38206, 20.800153], [1.431609, 7.023011, 20.800543], [-1.417726, 3.232276, 0.537193], [-0.709676, 0.875163, 0.537986], [0.721355, 7.296752, 1.577434], [1.432954, 4.936457, 1.575981], [-1.420952, 1.930858, 2.644684], [-0.709098, 4.283895, 2.640768], [0.714934, 6.013831, 3.672078], [-2.842837, 3.657733, 3.675632], [2.871713, 5.368902, 4.768798], [-0.717019, 3.006804, 4.75387], [-0.714209, 5.570258, 15.588582], [-1.407453, 3.212616, 15.591148], [0.700333, 8.52129, 14.438026], [1.460944, 6.164444, 14.43574], [-1.40261, 3.228079, 13.281299], [3.569698, 5.586156, 13.275575], [0.745966, 7.253563, 12.308721], [-2.848017, 4.89671, 12.303335], [2.863156, 6.601895, 11.197875], [-0.694958, 4.256287, 11.197157], [0.717408, 5.947244, 10.218435], [-2.835769, 3.645577, 10.188742], [2.894268, 5.286064, 9.101521], [-0.668576, 2.98337, 9.084065], [-3.54915, 4.705537, 8.06953], [1.439183, 7.015243, 8.094802], [-1.440689, 4.090208, 6.899347], [-0.667726, 1.726706, 6.899996], [1.396634, 7.032337, 5.704179], [0.731772, 4.667229, 5.751571]]}}, {"cell": "(11-22) twin boundary with one Ga", "site": "in place of one Co, 0.0 Å from site 2, with like sites only 2.46 Å apart, 12 neighbours at 2.48–2.57 Å and the next at 3.43", "energy_from_the_grain_eV": 0.021, "dft_version": "0.2.0", "k_mesh": [5, 5, 2], "energy_eV": -409178.44324299984, "stress_GPa": [[0.5742, -0.0093, -0.0486], [-0.0093, -0.2424, 0.0323], [-0.0486, 0.0323, -0.7663]], "total_site_moment_bohr_magnetons": 149.89, "start_made_by": "relaxation in the learned potential PET-OMat", "start_angstrom": {"symbols": ["Co", "Co", "Co", "Co", "Co", "Co", "Co", "Co", "Co", "Co", "Co", "Co", "Co", "Co", "Co", "Co", "Co", "Co", "Co", "Co", "Co", "Co", "Co", "Co", "Co", "Co", "Co", "Co", "Co", "Co", "Co", "Co", "Co", "Co", "Co", "Co", "Co", "Co", "Co", "Co", "Co", "Co", "Co", "Co", "Co", "Co", "Co", "Co", "Co", "Co", "Co", "Co", "Co", "Co", "Co", "Co", "Co", "Co", "Co", "Co", "Co", "Co", "Co", "Co", "Co", "Co", "Co", "Co", "Co", "Co", "Co", "Co", "Ga", "Co", "Co", "Co", "Co", "Co", "Co", "Co"], "cell": [[4.280244, 4.716176, 0.0], [-4.280244, 4.716176, 0.0], [0.0, 0.786029, 21.322806]], "positions": [[0.736873, 2.528352, 16.573411], [1.425025, 4.887107, 16.572857], [-1.422684, 6.596539, 17.667376], [-0.69471, 8.955478, 17.667433], [-3.555784, 5.959908, 18.69681], [1.438551, 3.602424, 18.696067], [2.866028, 5.312075, 19.764023], [-0.702793, 7.670616, 19.763128], [0.728922, 4.658368, 20.804626], [-2.845315, 7.016749, 20.8038], [2.869348, 3.220806, 0.542296], [-0.705304, 5.579275, 0.541856], [0.726674, 2.567335, 1.582777], [-2.842644, 4.925342, 1.582498], [-1.415271, 6.634816, 2.650004], [3.579491, 4.277295, 2.649134], [0.718274, 1.281156, 3.679774], [1.446217, 3.639007, 3.679239], [-1.400037, 5.353332, 4.773202], [-0.714174, 7.713007, 4.772126], [3.567683, 5.569477, 15.589368], [-1.406864, 7.927674, 15.589188], [0.701679, 3.81691, 14.434573], [-2.82258, 6.172354, 14.436941], [-1.409845, 7.946139, 13.280647], [-0.712214, 5.591537, 13.276083], [0.73495, 2.546419, 12.306943], [1.420819, 4.904875, 12.298493], [-1.429807, 6.612435, 11.188173], [-0.691103, 8.952455, 11.222377], [0.735235, 1.286771, 10.190322], [1.425288, 3.613012, 10.196219], [-1.407202, 5.358469, 9.067151], [-0.713215, 7.681524, 9.071561], [0.695208, 4.654589, 8.06271], [1.426277, 2.317333, 8.081666], [2.854217, 4.05484, 6.882312], [-0.686129, 6.433228, 6.917491], [1.430101, 2.307173, 5.760035], [-3.543545, 4.665033, 5.752291], [0.736525, 7.243867, 16.573075], [-2.854111, 4.885762, 16.573019], [2.857429, 6.59702, 17.668313], [-0.695003, 4.239259, 17.666082], [0.723987, 5.95995, 18.696829], [1.438582, 8.318425, 18.696219], [-1.414022, 5.311857, 19.763745], [-0.702479, 2.954665, 19.763244], [0.728743, 9.374504, 20.804442], [1.434837, 7.016874, 20.803764], [-1.411371, 3.220547, 0.542373], [-0.70489, 0.863483, 0.541528], [0.726376, 7.282434, 1.58321], [1.438754, 4.925724, 1.582185], [-1.41411, 1.919504, 2.649696], [-0.699932, 4.279319, 2.647223], [0.71848, 5.996589, 3.679246], [-2.832438, 3.638799, 3.67868], [2.876062, 5.353717, 4.770963], [-0.715545, 2.995525, 4.774239], [-0.713191, 5.569578, 15.585464], [-1.405904, 3.208673, 15.587965], [0.701815, 8.532415, 14.436204], [1.459469, 6.173386, 14.434341], [-1.407755, 3.236445, 13.274687], [3.567435, 5.59037, 13.280743], [0.733976, 7.263869, 12.304601], [-2.856666, 4.902287, 12.302105], [2.851455, 6.638032, 11.220947], [-0.697458, 4.261633, 11.191028], [0.688398, 6.007826, 10.185426], [-2.838605, 3.644032, 10.181836], [2.871744, 5.354481, 9.05343], [-0.722322, 3.032482, 9.05521], [-3.512477, 4.6688, 8.059842], [1.396888, 7.072818, 8.064797], [-1.438443, 4.079624, 6.919704], [-0.658442, 1.739432, 6.877124], [1.426222, 7.02212, 5.763323], [0.735389, 4.664922, 5.761185]]}, "relaxed_by_dft_angstrom": {"symbols": ["Co", "Co", "Co", "Co", "Co", "Co", "Co", "Co", "Co", "Co", "Co", "Co", "Co", "Co", "Co", "Co", "Co", "Co", "Co", "Co", "Co", "Co", "Co", "Co", "Co", "Co", "Co", "Co", "Co", "Co", "Co", "Co", "Co", "Co", "Co", "Co", "Co", "Co", "Co", "Co", "Co", "Co", "Co", "Co", "Co", "Co", "Co", "Co", "Co", "Co", "Co", "Co", "Co", "Co", "Co", "Co", "Co", "Co", "Co", "Co", "Co", "Co", "Co", "Co", "Co", "Co", "Co", "Co", "Co", "Co", "Co", "Co", "Ga", "Co", "Co", "Co", "Co", "Co", "Co", "Co"], "cell": [[4.280244, 4.716176, 0.0], [-4.280244, 4.716176, 0.0], [0.0, 0.786029, 21.322806]], "positions": [[0.738662, 2.515967, 16.573556], [1.42585, 4.874357, 16.571995], [-1.42374, 6.587114, 17.668112], [-0.692982, 8.945, 17.668152], [-3.558368, 5.957303, 18.69769], [1.440974, 3.599466, 18.697753], [2.864295, 5.308412, 19.764274], [-0.701609, 7.666625, 19.764531], [0.726594, 4.656148, 20.802249], [-2.844856, 7.014676, 20.802322], [2.866349, 3.223878, 0.540582], [-0.705163, 5.582378, 0.540198], [0.723046, 2.573564, 1.579434], [-2.844086, 4.933086, 1.579665], [-1.418735, 6.640091, 2.644854], [3.579515, 4.281547, 2.643987], [0.715935, 1.293315, 3.680568], [1.444507, 3.649377, 3.673194], [-1.405515, 5.369637, 4.773238], [-0.716472, 7.724633, 4.767814], [3.56767, 5.556086, 15.594047], [-1.401596, 7.913903, 15.593244], [0.701968, 3.806318, 14.442017], [-2.819057, 6.16458, 14.44636], [-1.406631, 7.961216, 13.279572], [-0.710729, 5.593328, 13.282985], [0.745893, 2.557628, 12.312492], [1.417482, 4.90482, 12.308844], [-1.42491, 6.597483, 11.211028], [-0.691849, 8.956772, 11.217998], [0.743866, 1.293869, 10.189139], [1.427131, 3.610477, 10.202505], [-1.403217, 5.360469, 9.06362], [-0.725574, 7.676778, 9.07995], [0.70879, 4.658713, 8.061501], [1.4172, 2.309028, 8.083156], [2.860126, 4.063845, 6.890427], [-0.690986, 6.434435, 6.910809], [1.424896, 2.328878, 5.76104], [-3.538442, 4.673788, 5.747688], [0.738694, 7.232506, 16.573258], [-2.853289, 4.873431, 16.575089], [2.856053, 6.587707, 17.667457], [-0.692862, 4.228266, 17.667243], [0.721781, 5.956629, 18.697546], [1.441018, 8.314939, 18.698161], [-1.415967, 5.30832, 19.764596], [-0.701603, 2.950693, 19.764354], [0.726756, 9.373087, 20.802725], [1.435409, 7.014495, 20.801496], [-1.414328, 3.22479, 0.541149], [-0.705495, 0.866509, 0.539939], [0.723714, 7.288667, 1.576868], [1.437442, 4.931133, 1.577284], [-1.417869, 1.922383, 2.64655], [-0.701892, 4.281604, 2.644286], [0.715775, 6.005623, 3.670226], [-2.837471, 3.64852, 3.671072], [2.873853, 5.365471, 4.769147], [-0.721245, 3.005191, 4.768433], [-0.711903, 5.55761, 15.593693], [-1.402948, 3.197649, 15.588789], [0.70595, 8.524556, 14.441414], [1.462033, 6.165848, 14.438531], [-1.408372, 3.24606, 13.271604], [3.570939, 5.599634, 13.284837], [0.729899, 7.273258, 12.300755], [-2.854328, 4.902206, 12.312014], [2.859962, 6.628914, 11.224397], [-0.69702, 4.260448, 11.193519], [0.686916, 6.012944, 10.17515], [-2.831701, 3.638167, 10.191531], [2.875003, 5.349337, 9.074793], [-0.724068, 3.027394, 9.047341], [-3.522693, 4.650455, 8.069253], [1.405011, 7.063134, 8.049599], [-1.428988, 4.090922, 6.907379], [-0.662545, 1.737568, 6.876606], [1.41474, 7.030493, 5.746411], [0.732452, 4.676732, 5.747934]]}}, {"cell": "clean (10-13) twin boundary", "dft_version": "0.2.0", "k_mesh": [5, 4, 2], "energy_eV": -492624.10364061885, "stress_GPa": [[1.2645, -0.041, 0.0491], [-0.041, -0.2056, 0.6245], [0.0491, 0.6245, -1.3736]], "total_site_moment_bohr_magnetons": 182.85, "start_made_by": "relaxation in the learned potential PET-OMat", "start_angstrom": {"symbols": ["Co", "Co", "Co", "Co", "Co", "Co", "Co", "Co", "Co", "Co", "Co", "Co", "Co", "Co", "Co", "Co", "Co", "Co", "Co", "Co", "Co", "Co", "Co", "Co", "Co", "Co", "Co", "Co", "Co", "Co", "Co", "Co", "Co", "Co", "Co", "Co", "Co", "Co", "Co", "Co", "Co", "Co", "Co", "Co", "Co", "Co", "Co", "Co", "Co", "Co", "Co", "Co", "Co", "Co", "Co", "Co", "Co", "Co", "Co", "Co", "Co", "Co", "Co", "Co", "Co", "Co", "Co", "Co", "Co", "Co", "Co", "Co", "Co", "Co", "Co", "Co", "Co", "Co", "Co", "Co", "Co", "Co", "Co", "Co", "Co", "Co", "Co", "Co", "Co", "Co", "Co", "Co", "Co", "Co", "Co", "Co"], "cell": [[7.4136, -0.0, -0.0], [-1.2356, 7.573413, -0.0], [-1.215007, 3.408036, 18.323157]], "positions": [[-0.071308, 6.622977, 14.481164], [2.400143, 10.134631, 14.23582], [1.165683, 8.470798, 15.61734], [-0.070311, 4.372035, 15.399248], [2.402095, 10.296046, 16.721732], [1.16606, 6.199172, 16.549107], [-0.068477, 4.54036, 17.865821], [-0.068237, 8.03134, 17.679883], [2.383431, 2.960263, 0.669732], [2.383671, 6.451243, 0.483794], [1.149134, 4.792431, 1.800508], [-0.086902, 0.695556, 1.627882], [2.385504, 6.619567, 2.950367], [1.149511, 2.520805, 2.732275], [-0.084949, 0.856972, 4.113794], [2.386501, 4.368625, 3.86845], [3.635179, 8.303129, 13.210129], [1.162331, 4.779273, 13.293184], [-0.075213, 2.949952, 12.064503], [-0.074289, 6.498415, 12.054003], [1.15883, 4.775444, 10.830948], [1.159183, 8.288173, 10.879035], [2.392717, 6.615387, 9.615849], [1.15929, 2.550564, 9.904503], [1.155904, 8.441039, 8.445111], [-0.077523, 4.376215, 8.733765], [1.156011, 2.70343, 7.470579], [1.156364, 6.216159, 7.518666], [2.389483, 4.493188, 6.295611], [2.390407, 8.041651, 6.285111], [1.152863, 6.21233, 5.05643], [1.151215, 2.688474, 5.139485], [2.399892, 6.622977, 14.481164], [4.871343, 10.134631, 14.23582], [3.636883, 8.470798, 15.61734], [2.400889, 4.372035, 15.399248], [4.873295, 10.296046, 16.721732], [3.63726, 6.199172, 16.549107], [2.402723, 4.54036, 17.865821], [2.402963, 8.03134, 17.679883], [4.854631, 2.960263, 0.669732], [4.854871, 6.451243, 0.483794], [3.620334, 4.792431, 1.800508], [2.384298, 0.695556, 1.627882], [4.856704, 6.619567, 2.950367], [3.620711, 2.520805, 2.732275], [2.386251, 0.856972, 4.113794], [4.857701, 4.368625, 3.86845], [-1.307221, 8.303129, 13.210129], [3.633531, 4.779273, 13.293184], [2.395987, 2.949952, 12.064503], [2.396911, 6.498415, 12.054003], [3.63003, 4.775444, 10.830948], [3.630383, 8.288173, 10.879035], [4.863917, 6.615387, 9.615849], [3.63049, 2.550564, 9.904503], [3.627104, 8.441039, 8.445111], [2.393677, 4.376215, 8.733765], [3.627211, 2.70343, 7.470579], [3.627564, 6.216159, 7.518666], [4.860683, 4.493188, 6.295611], [4.861607, 8.041651, 6.285111], [3.624063, 6.21233, 5.05643], [3.622415, 2.688474, 5.139485], [4.871092, 6.622977, 14.481164], [-0.071057, 10.134631, 14.23582], [-1.305517, 8.470798, 15.61734], [4.872089, 4.372035, 15.399248], [-0.069105, 10.296046, 16.721732], [-1.30514, 6.199172, 16.549107], [4.873923, 4.54036, 17.865821], [4.874163, 8.03134, 17.679883], [-0.087769, 2.960263, 0.669732], [-0.087529, 6.451243, 0.483794], [6.091534, 4.792431, 1.800508], [4.855498, 0.695556, 1.627882], [-0.085696, 6.619567, 2.950367], [6.091911, 2.520805, 2.732275], [4.857451, 0.856972, 4.113794], [-0.084699, 4.368625, 3.86845], [1.163979, 8.303129, 13.210129], [6.104731, 4.779273, 13.293184], [4.867187, 2.949952, 12.064503], [4.868111, 6.498415, 12.054003], [6.10123, 4.775444, 10.830948], [-1.312017, 8.288173, 10.879035], [-0.078483, 6.615387, 9.615849], [6.10169, 2.550564, 9.904503], [-1.315296, 8.441039, 8.445111], [4.864877, 4.376215, 8.733765], [6.098411, 2.70343, 7.470579], [6.098764, 6.216159, 7.518666], [-0.081717, 4.493188, 6.295611], [-0.080793, 8.041651, 6.285111], [6.095263, 6.21233, 5.05643], [6.093615, 2.688474, 5.139485]]}, "relaxed_by_dft_angstrom": {"symbols": ["Co", "Co", "Co", "Co", "Co", "Co", "Co", "Co", "Co", "Co", "Co", "Co", "Co", "Co", "Co", "Co", "Co", "Co", "Co", "Co", "Co", "Co", "Co", "Co", "Co", "Co", "Co", "Co", "Co", "Co", "Co", "Co", "Co", "Co", "Co", "Co", "Co", "Co", "Co", "Co", "Co", "Co", "Co", "Co", "Co", "Co", "Co", "Co", "Co", "Co", "Co", "Co", "Co", "Co", "Co", "Co", "Co", "Co", "Co", "Co", "Co", "Co", "Co", "Co", "Co", "Co", "Co", "Co", "Co", "Co", "Co", "Co", "Co", "Co", "Co", "Co", "Co", "Co", "Co", "Co", "Co", "Co", "Co", "Co", "Co", "Co", "Co", "Co", "Co", "Co", "Co", "Co", "Co", "Co", "Co", "Co"], "cell": [[7.4136, 0.0, 0.0], [-1.2356, 7.573413, 0.0], [-1.215007, 3.408036, 18.323157]], "positions": [[-0.06932, 6.64885, 14.47396], [2.400984, 10.188951, 14.239893], [1.166637, 8.493924, 15.610114], [-0.069882, 4.396785, 15.414468], [2.402877, 10.306472, 16.720107], [1.166482, 6.215333, 16.553379], [-0.067511, 4.54457, 17.866509], [-0.068581, 8.035026, 17.674411], [2.383775, 2.956576, 0.675203], [2.382705, 6.447033, 0.483105], [1.148712, 4.776269, 1.796236], [-0.087683, 0.68513, 1.629508], [2.385076, 6.594818, 2.935146], [1.148557, 2.497679, 2.739501], [-0.08579, 0.802652, 4.109722], [2.384514, 4.342753, 3.875654], [3.637808, 8.35349, 13.205769], [1.164238, 4.825351, 13.292336], [-0.073833, 2.960245, 12.063854], [-0.073758, 6.544958, 12.053278], [1.159217, 4.806254, 10.841246], [1.15712, 8.32475, 10.874947], [2.392562, 6.612077, 9.636264], [1.158405, 2.586865, 9.895426], [1.156789, 8.404738, 8.454189], [-0.077368, 4.379525, 8.713351], [1.158074, 2.666853, 7.474667], [1.155977, 6.185349, 7.508368], [2.388952, 4.446644, 6.296336], [2.389027, 8.031358, 6.285761], [1.150956, 6.166251, 5.057279], [1.148586, 2.638112, 5.143846], [2.40188, 6.64885, 14.47396], [4.872184, 10.188951, 14.239893], [3.637837, 8.493924, 15.610114], [2.401318, 4.396785, 15.414468], [4.874077, 10.306472, 16.720107], [3.637682, 6.215333, 16.553379], [2.403689, 4.54457, 17.866509], [2.402619, 8.035026, 17.674411], [4.854975, 2.956576, 0.675203], [4.853905, 6.447033, 0.483105], [3.619912, 4.776269, 1.796236], [2.383517, 0.68513, 1.629508], [4.856276, 6.594818, 2.935146], [3.619757, 2.497679, 2.739501], [2.38541, 0.802652, 4.109722], [4.855714, 4.342753, 3.875654], [-1.304592, 8.35349, 13.205769], [3.635438, 4.825351, 13.292336], [2.397367, 2.960245, 12.063854], [2.397442, 6.544958, 12.053278], [3.630417, 4.806254, 10.841246], [3.62832, 8.32475, 10.874947], [4.863762, 6.612077, 9.636264], [3.629605, 2.586865, 9.895426], [3.627989, 8.404738, 8.454189], [2.393832, 4.379525, 8.713351], [3.629274, 2.666853, 7.474667], [3.627177, 6.185349, 7.508368], [4.860152, 4.446644, 6.296336], [4.860227, 8.031358, 6.285761], [3.622156, 6.166251, 5.057279], [3.619786, 2.638112, 5.143846], [4.87308, 6.64885, 14.47396], [-0.070216, 10.188951, 14.239893], [-1.304563, 8.493924, 15.610114], [4.872518, 4.396785, 15.414468], [-0.068323, 10.306472, 16.720107], [-1.304718, 6.215333, 16.553379], [4.874889, 4.54457, 17.866509], [4.873819, 8.035026, 17.674411], [-0.087425, 2.956576, 0.675203], [-0.088495, 6.447033, 0.483105], [6.091112, 4.776269, 1.796236], [4.854717, 0.68513, 1.629508], [-0.086124, 6.594818, 2.935146], [6.090957, 2.497679, 2.739501], [4.85661, 0.802652, 4.109722], [-0.086686, 4.342753, 3.875654], [1.166608, 8.35349, 13.205769], [6.106638, 4.825351, 13.292336], [4.868567, 2.960245, 12.063854], [4.868642, 6.544958, 12.053278], [6.101617, 4.806254, 10.841246], [-1.31408, 8.32475, 10.874947], [-0.078638, 6.612077, 9.636264], [6.100805, 2.586865, 9.895426], [-1.314411, 8.404738, 8.454189], [4.865032, 4.379525, 8.713351], [6.100474, 2.666853, 7.474667], [6.098377, 6.185349, 7.508368], [-0.082248, 4.446644, 6.296336], [-0.082173, 8.031358, 6.285761], [6.093356, 6.166251, 5.057279], [6.090986, 2.638112, 5.143846]]}}, {"cell": "(10-13) twin boundary with one Ga", "site": "in place of one Co, 0.0 Å from site 4, with like sites only 2.47 Å apart, 12 neighbours at 2.52–2.58 Å and the next at 3.52", "energy_from_the_grain_eV": -0.233, "dft_version": "0.2.0", "k_mesh": [5, 4, 2], "energy_eV": -491283.24947176577, "stress_GPa": [[0.3068, -0.0346, 0.0478], [-0.0346, -0.6221, 0.7067], [0.0478, 0.7067, -2.6184]], "total_site_moment_bohr_magnetons": 180.46, "start_made_by": "relaxation in the learned potential PET-OMat", "start_angstrom": {"symbols": ["Co", "Co", "Co", "Co", "Co", "Co", "Co", "Co", "Co", "Co", "Co", "Co", "Co", "Co", "Co", "Co", "Co", "Co", "Co", "Co", "Co", "Co", "Co", "Co", "Co", "Co", "Co", "Co", "Co", "Ga", "Co", "Co", "Co", "Co", "Co", "Co", "Co", "Co", "Co", "Co", "Co", "Co", "Co", "Co", "Co", "Co", "Co", "Co", "Co", "Co", "Co", "Co", "Co", "Co", "Co", "Co", "Co", "Co", "Co", "Co", "Co", "Co", "Co", "Co", "Co", "Co", "Co", "Co", "Co", "Co", "Co", "Co", "Co", "Co", "Co", "Co", "Co", "Co", "Co", "Co", "Co", "Co", "Co", "Co", "Co", "Co", "Co", "Co", "Co", "Co", "Co", "Co", "Co", "Co", "Co", "Co"], "cell": [[7.4136, 0.0, 0.0], [-1.2356, 7.573413, 0.0], [-1.215007, 3.408036, 18.323157]], "positions": [[-0.065144, 6.653163, 14.481083], [2.404543, 10.193091, 14.247266], [1.168949, 8.498587, 15.616363], [-0.067135, 4.40089, 15.419947], [2.404725, 10.311091, 16.723674], [1.169427, 6.21943, 16.557012], [-0.065992, 4.548384, 17.868048], [-0.06656, 8.038985, 17.676859], [2.383614, 2.961366, 0.674856], [2.383475, 6.451452, 0.484093], [1.148658, 4.781121, 1.795576], [-0.086625, 0.689353, 1.627958], [2.385084, 6.594624, 2.932633], [1.146246, 2.502094, 2.739042], [-0.086008, 0.800476, 4.107387], [2.382588, 4.341996, 3.874426], [3.64437, 8.357747, 13.216671], [1.166765, 4.829453, 13.300602], [-0.072353, 2.964115, 12.073232], [-0.072648, 6.54766, 12.063836], [1.160536, 4.810545, 10.851758], [1.152984, 8.328599, 10.88878], [2.391726, 6.61193, 9.648611], [1.155102, 2.589942, 9.903745], [1.148396, 8.425492, 8.500053], [-0.075181, 4.386584, 8.720301], [1.155194, 2.671837, 7.480755], [1.13792, 6.167366, 7.536532], [2.3841, 4.457762, 6.301413], [2.388477, 8.034474, 6.289054], [1.132096, 6.145998, 5.037276], [1.140345, 2.642343, 5.14632], [2.406187, 6.653235, 14.480992], [4.875777, 10.192979, 14.246469], [3.640224, 8.498343, 15.615972], [2.404037, 4.401001, 15.419589], [4.876047, 10.310578, 16.723024], [3.64096, 6.219145, 16.556925], [2.405513, 4.549841, 17.867391], [2.404698, 8.038875, 17.676858], [4.856965, 2.961333, 0.674197], [4.855934, 6.450476, 0.482354], [3.619751, 4.782561, 1.794465], [2.383601, 0.68826, 1.627387], [4.859182, 6.598175, 2.928866], [3.621664, 2.505213, 2.730765], [2.375108, 0.820239, 4.074285], [4.854903, 4.350162, 3.87846], [-1.297981, 8.357688, 13.214035], [3.637955, 4.829494, 13.30072], [2.398062, 2.965167, 12.073341], [2.39823, 6.549197, 12.062718], [3.631231, 4.813845, 10.852603], [3.624513, 8.327643, 10.888295], [4.865853, 6.615992, 9.651412], [3.630183, 2.594756, 9.914316], [3.638323, 8.424844, 8.498713], [2.394326, 4.378491, 8.724196], [3.630868, 2.696396, 7.499656], [3.644692, 6.166, 7.535743], [4.865968, 4.446761, 6.301009], [4.904854, 8.035301, 6.290445], [3.639341, 6.144929, 5.038634], [3.615516, 2.671575, 5.125551], [4.877619, 6.653564, 14.481232], [-0.066772, 10.19328, 14.246873], [-1.302026, 8.49858, 15.615518], [4.875515, 4.401114, 15.419278], [-0.066225, 10.310958, 16.723848], [-1.301459, 6.219388, 16.557005], [4.877223, 4.548548, 17.867587], [4.876029, 8.038587, 17.67638], [-0.086466, 2.960914, 0.674793], [-0.088108, 6.449759, 0.482671], [6.090833, 4.777922, 1.796839], [4.856314, 0.688081, 1.62735], [-0.089636, 6.597658, 2.928798], [6.093318, 2.497411, 2.737427], [4.865261, 0.819517, 4.075552], [-0.086957, 4.349329, 3.877811], [1.172663, 8.357489, 13.217595], [6.109516, 4.828915, 13.30048], [4.870633, 2.965016, 12.073564], [4.871043, 6.548073, 12.064245], [6.102296, 4.808414, 10.849734], [-1.317767, 8.328595, 10.886096], [-0.082443, 6.615371, 9.652142], [6.102157, 2.585802, 9.905223], [-1.312691, 8.402961, 8.465417], [4.865899, 4.386724, 8.719809], [6.107702, 2.671752, 7.483954], [6.09825, 6.182839, 7.518805], [-0.085385, 4.447782, 6.300638], [-0.127086, 8.035148, 6.28861], [6.092428, 6.163521, 5.056709], [6.092903, 2.641519, 5.143743]]}, "relaxed_by_dft_angstrom": {"symbols": ["Co", "Co", "Co", "Co", "Co", "Co", "Co", "Co", "Co", "Co", "Co", "Co", "Co", "Co", "Co", "Co", "Co", "Co", "Co", "Co", "Co", "Co", "Co", "Co", "Co", "Co", "Co", "Co", "Co", "Ga", "Co", "Co", "Co", "Co", "Co", "Co", "Co", "Co", "Co", "Co", "Co", "Co", "Co", "Co", "Co", "Co", "Co", "Co", "Co", "Co", "Co", "Co", "Co", "Co", "Co", "Co", "Co", "Co", "Co", "Co", "Co", "Co", "Co", "Co", "Co", "Co", "Co", "Co", "Co", "Co", "Co", "Co", "Co", "Co", "Co", "Co", "Co", "Co", "Co", "Co", "Co", "Co", "Co", "Co", "Co", "Co", "Co", "Co", "Co", "Co", "Co", "Co", "Co", "Co", "Co", "Co"], "cell": [[7.4136, 0.0, 0.0], [-1.2356, 7.573413, 0.0], [-1.215007, 3.408036, 18.323157]], "positions": [[-0.065799, 6.654111, 14.472215], [2.404462, 10.186956, 14.261205], [1.168193, 8.506155, 15.601119], [-0.068082, 4.397599, 15.432433], [2.405513, 10.317107, 16.707969], [1.169071, 6.211189, 16.569226], [-0.064085, 4.555582, 17.854348], [-0.06735, 8.030922, 17.687839], [2.384056, 2.974083, 0.654773], [2.383904, 6.445097, 0.48915], [1.150948, 4.787635, 1.780197], [-0.087185, 0.680134, 1.638804], [2.385685, 6.603615, 2.90829], [1.151089, 2.491883, 2.751587], [-0.084435, 0.816715, 4.073765], [2.388233, 4.33574, 3.888607], [3.643072, 8.346519, 13.223743], [1.166196, 4.817873, 13.288679], [-0.072463, 2.947986, 12.066047], [-0.072896, 6.532862, 12.063971], [1.159186, 4.795627, 10.863228], [1.152945, 8.314931, 10.883982], [2.390481, 6.615103, 9.665166], [1.156819, 2.579644, 9.890185], [1.148497, 8.432648, 8.506823], [-0.078102, 4.387236, 8.72136], [1.149072, 2.689326, 7.48329], [1.130883, 6.179603, 7.521492], [2.3814, 4.469969, 6.29962], [2.386481, 8.012361, 6.289471], [1.128172, 6.156343, 5.052666], [1.139803, 2.662437, 5.138301], [2.405835, 6.654436, 14.474507], [4.876421, 10.188114, 14.259677], [3.641083, 8.507336, 15.599689], [2.403863, 4.396326, 15.43369], [4.876792, 10.317056, 16.711002], [3.639651, 6.211201, 16.570053], [2.406171, 4.557233, 17.855653], [2.405545, 8.027699, 17.69025], [4.858094, 2.971913, 0.657076], [4.856126, 6.443946, 0.492902], [3.621641, 4.788689, 1.778389], [2.383827, 0.678314, 1.645871], [4.860935, 6.59622, 2.917441], [3.621108, 2.501558, 2.737308], [2.380354, 0.82871, 4.071615], [4.856879, 4.337387, 3.887277], [-1.299107, 8.345462, 13.226269], [3.638629, 4.81559, 13.287216], [2.395014, 2.949794, 12.076558], [2.397506, 6.533089, 12.071569], [3.629903, 4.800206, 10.866079], [3.624404, 8.313388, 10.884554], [4.865342, 6.606946, 9.655097], [3.626049, 2.598397, 9.918133], [3.635773, 8.428795, 8.507412], [2.395154, 4.380924, 8.712458], [3.628484, 2.696607, 7.501669], [3.649937, 6.180248, 7.517595], [4.873801, 4.465757, 6.299195], [4.90302, 8.056725, 6.293778], [3.645779, 6.157041, 5.056589], [3.621253, 2.679883, 5.126931], [4.877047, 6.65301, 14.474916], [-0.067293, 10.187655, 14.258566], [-1.302185, 8.505764, 15.601051], [4.875545, 4.396823, 15.432955], [-0.065949, 10.317911, 16.706927], [-1.301333, 6.210047, 16.57452], [4.87613, 4.557027, 17.852027], [4.877214, 8.030991, 17.685603], [-0.085423, 2.968826, 0.664331], [-0.085435, 6.442628, 0.495298], [6.09228, 4.79061, 1.775299], [4.858646, 0.67616, 1.646465], [-0.089301, 6.600276, 2.91531], [6.090945, 2.490313, 2.751766], [4.862704, 0.826053, 4.069984], [-0.086032, 4.343679, 3.87789], [1.172368, 8.347072, 13.223016], [6.110625, 4.818031, 13.287465], [4.874223, 2.947227, 12.076891], [4.870005, 6.535451, 12.068185], [6.100269, 4.800116, 10.86342], [-1.32043, 8.319135, 10.887113], [-0.085399, 6.612097, 9.65646], [6.094847, 2.578529, 9.89144], [-1.313571, 8.420355, 8.493819], [4.862421, 4.382071, 8.712568], [6.110524, 2.681961, 7.483311], [6.096142, 6.20794, 7.506736], [-0.091256, 4.468581, 6.29864], [-0.129969, 8.061226, 6.293808], [6.092727, 6.188416, 5.072315], [6.104623, 2.655006, 5.139123]]}}, {"cell": "(10-13) twin boundary with one Ga", "site": "in place of one Co, 0.0 Å from site 1, with like sites only 2.33 Å apart, 11 neighbours at 2.39–2.52 Å and the next at 3.39", "energy_from_the_grain_eV": -0.055, "dft_version": "0.2.0", "k_mesh": [5, 4, 2], "energy_eV": -491283.08535178425, "stress_GPa": [[0.7819, -0.0367, 0.0313], [-0.0367, -0.8431, 0.6155], [0.0313, 0.6155, -1.8697]], "total_site_moment_bohr_magnetons": 180.07, "start_made_by": "relaxation in the learned potential PET-OMat", "start_angstrom": {"symbols": ["Co", "Co", "Co", "Co", "Co", "Co", "Co", "Co", "Co", "Co", "Co", "Co", "Co", "Co", "Co", "Co", "Co", "Co", "Co", "Co", "Co", "Co", "Co", "Co", "Co", "Co", "Co", "Co", "Co", "Co", "Co", "Co", "Co", "Co", "Co", "Co", "Co", "Co", "Co", "Co", "Co", "Co", "Co", "Co", "Co", "Co", "Co", "Co", "Co", "Co", "Co", "Co", "Co", "Co", "Co", "Co", "Co", "Co", "Co", "Co", "Co", "Co", "Co", "Ga", "Co", "Co", "Co", "Co", "Co", "Co", "Co", "Co", "Co", "Co", "Co", "Co", "Co", "Co", "Co", "Co", "Co", "Co", "Co", "Co", "Co", "Co", "Co", "Co", "Co", "Co", "Co", "Co", "Co", "Co", "Co", "Co"], "cell": [[7.4136, 0.0, 0.0], [-1.2356, 7.573413, 0.0], [-1.215007, 3.408036, 18.323157]], "positions": [[-0.065148, 6.65477, 14.479138], [2.404534, 10.193799, 14.245359], [1.16902, 8.499525, 15.614053], [-0.067286, 4.401778, 15.418701], [2.405469, 10.31116, 16.72228], [1.16963, 6.220065, 16.554869], [-0.065953, 4.549188, 17.866701], [-0.066542, 8.039948, 17.674573], [2.383815, 2.960036, 0.673651], [2.384168, 6.451464, 0.481667], [1.147745, 4.782246, 1.794007], [-0.08661, 0.693082, 1.627932], [2.383988, 6.595596, 2.933609], [1.14912, 2.502915, 2.740782], [-0.085436, 0.797269, 4.104322], [2.371666, 4.369582, 3.857108], [3.644009, 8.358891, 13.211718], [1.166378, 4.831105, 13.299726], [-0.072772, 2.964657, 12.069821], [-0.072885, 6.550426, 12.060443], [1.158114, 4.810741, 10.852274], [1.150783, 8.329507, 10.884486], [2.391187, 6.620411, 9.646442], [1.157324, 2.591273, 9.902043], [1.156195, 8.406136, 8.463049], [-0.078029, 4.379655, 8.721468], [1.160023, 2.669494, 7.481286], [1.153088, 6.185506, 7.514784], [2.369567, 4.465627, 6.322806], [2.38985, 7.989326, 6.319721], [1.149572, 6.166636, 5.060707], [1.094543, 2.640049, 5.147864], [2.406214, 6.654682, 14.478921], [4.875759, 10.194142, 14.244635], [3.640256, 8.499114, 15.613468], [2.40403, 4.401511, 15.418636], [4.87612, 10.31082, 16.722314], [3.64107, 6.219634, 16.554998], [2.405745, 4.548687, 17.866756], [2.405133, 8.039336, 17.674557], [4.857611, 2.959842, 0.673593], [4.856044, 6.452064, 0.48332], [3.620755, 4.78039, 1.793789], [2.384876, 0.687888, 1.625955], [4.856364, 6.598066, 2.936911], [3.621084, 2.506186, 2.705494], [2.362283, 0.778333, 4.093786], [4.868744, 4.37048, 3.856888], [-1.298212, 8.358849, 13.210989], [3.637857, 4.830753, 13.2999], [2.396946, 2.966157, 12.07346], [2.398188, 6.549786, 12.0604], [3.630944, 4.81203, 10.853792], [3.625013, 8.330166, 10.884958], [4.862462, 6.619236, 9.645835], [3.628635, 2.588085, 9.907443], [3.62927, 8.405593, 8.461607], [2.390339, 4.391818, 8.731554], [3.630439, 2.692196, 7.551805], [3.628333, 6.183456, 7.51875], [4.880007, 4.464747, 6.322621], [4.860419, 8.030567, 6.289522], [3.621894, 6.158943, 5.06373], [3.617974, 2.611674, 5.166058], [4.877585, 6.654944, 14.479114], [-0.066989, 10.194245, 14.244931], [-1.301946, 8.499436, 15.613031], [4.875697, 4.402012, 15.418078], [-0.066549, 10.311152, 16.722764], [-1.301455, 6.220619, 16.556416], [4.877648, 4.548831, 17.866475], [4.876051, 8.040341, 17.67371], [-0.08652, 2.962123, 0.677667], [-0.087983, 6.452449, 0.483577], [6.09251, 4.77768, 1.791687], [4.855994, 0.686936, 1.625723], [-0.083946, 6.600563, 2.935117], [6.091032, 2.501542, 2.741587], [4.87908, 0.773404, 4.095574], [-0.087798, 4.359121, 3.87216], [1.173035, 8.358546, 13.212469], [6.109522, 4.830918, 13.299718], [4.8711, 2.966278, 12.073281], [4.870302, 6.549797, 12.060659], [6.103511, 4.811097, 10.852147], [-1.317807, 8.329649, 10.881121], [-0.080432, 6.614064, 9.645086], [6.100203, 2.591081, 9.901941], [-1.314226, 8.4094, 8.461752], [4.870163, 4.390071, 8.732147], [6.099663, 2.668293, 7.480283], [6.098556, 6.188875, 7.513643], [-0.083568, 4.455624, 6.304257], [-0.084678, 8.033268, 6.290102], [6.09522, 6.173074, 5.063483], [6.140055, 2.638453, 5.14674]]}, "relaxed_by_dft_angstrom": {"symbols": ["Co", "Co", "Co", "Co", "Co", "Co", "Co", "Co", "Co", "Co", "Co", "Co", "Co", "Co", "Co", "Co", "Co", "Co", "Co", "Co", "Co", "Co", "Co", "Co", "Co", "Co", "Co", "Co", "Co", "Co", "Co", "Co", "Co", "Co", "Co", "Co", "Co", "Co", "Co", "Co", "Co", "Co", "Co", "Co", "Co", "Co", "Co", "Co", "Co", "Co", "Co", "Co", "Co", "Co", "Co", "Co", "Co", "Co", "Co", "Co", "Co", "Co", "Co", "Ga", "Co", "Co", "Co", "Co", "Co", "Co", "Co", "Co", "Co", "Co", "Co", "Co", "Co", "Co", "Co", "Co", "Co", "Co", "Co", "Co", "Co", "Co", "Co", "Co", "Co", "Co", "Co", "Co", "Co", "Co", "Co", "Co"], "cell": [[7.4136, 0.0, 0.0], [-1.2356, 7.573413, 0.0], [-1.215007, 3.408036, 18.323157]], "positions": [[-0.065997, 6.646926, 14.480185], [2.40471, 10.188812, 14.24462], [1.167762, 8.49291, 15.613807], [-0.067541, 4.39863, 15.420876], [2.405213, 10.304567, 16.726681], [1.169167, 6.217523, 16.555294], [-0.065576, 4.545316, 17.869779], [-0.067528, 8.04129, 17.671801], [2.383449, 2.954651, 0.680606], [2.381495, 6.452547, 0.476593], [1.148536, 4.775732, 1.803384], [-0.087723, 0.689643, 1.633122], [2.385022, 6.583291, 2.944394], [1.146221, 2.50318, 2.739734], [-0.084979, 0.794064, 4.101435], [2.377167, 4.373331, 3.854999], [3.643674, 8.350847, 13.214297], [1.167019, 4.82193, 13.296967], [-0.072675, 2.955557, 12.071547], [-0.072804, 6.544706, 12.061467], [1.158608, 4.803248, 10.857949], [1.149986, 8.327189, 10.884152], [2.391531, 6.617943, 9.641587], [1.155279, 2.592764, 9.902895], [1.156208, 8.417294, 8.46736], [-0.078477, 4.386093, 8.723103], [1.154087, 2.67787, 7.481906], [1.154651, 6.199049, 7.51192], [2.369665, 4.469057, 6.315993], [2.389581, 7.99159, 6.316365], [1.146905, 6.184313, 5.061568], [1.096193, 2.645609, 5.151862], [2.405782, 6.645388, 14.479856], [4.875433, 10.188862, 14.24599], [3.64078, 8.49288, 15.612947], [2.403643, 4.397532, 15.419339], [4.876608, 10.307926, 16.721515], [3.639448, 6.217916, 16.554236], [2.40584, 4.544934, 17.8675], [2.405043, 8.03904, 17.669719], [4.857588, 2.953652, 0.680102], [4.858743, 6.455139, 0.479159], [3.620341, 4.787831, 1.785634], [2.385608, 0.682847, 1.626801], [4.859474, 6.590244, 2.946647], [3.621088, 2.518653, 2.695052], [2.368331, 0.789178, 4.098058], [4.863359, 4.377745, 3.855138], [-1.29833, 8.351195, 13.211338], [3.638323, 4.820909, 13.298254], [2.399012, 2.959666, 12.075545], [2.398295, 6.543274, 12.057993], [3.629828, 4.803999, 10.854005], [3.624844, 8.32602, 10.883033], [4.861262, 6.616337, 9.645484], [3.627205, 2.582652, 9.903259], [3.631244, 8.418507, 8.466435], [2.392065, 4.392649, 8.726194], [3.630688, 2.7011, 7.54211], [3.62748, 6.194765, 7.51423], [4.878985, 4.467955, 6.314646], [4.866235, 8.039574, 6.289919], [3.621747, 6.190875, 5.063741], [3.619858, 2.629315, 5.155549], [4.877058, 6.646746, 14.479426], [-0.066849, 10.188546, 14.245408], [-1.302614, 8.493666, 15.611285], [4.8744, 4.399043, 15.418991], [-0.067032, 10.307286, 16.721513], [-1.302264, 6.21789, 16.555981], [4.87651, 4.547272, 17.867864], [4.876146, 8.041029, 17.670724], [-0.086137, 2.960411, 0.672881], [-0.088142, 6.450886, 0.48589], [6.093277, 4.772333, 1.801064], [4.856396, 0.684305, 1.620669], [-0.086227, 6.60283, 2.932917], [6.094007, 2.502835, 2.739422], [4.873501, 0.789804, 4.093576], [-0.087253, 4.365903, 3.877993], [1.173935, 8.350427, 13.215409], [6.110066, 4.8221, 13.29595], [4.870118, 2.959116, 12.074986], [4.869741, 6.542442, 12.059745], [6.102511, 4.803202, 10.858065], [-1.318432, 8.32545, 10.877452], [-0.078312, 6.613503, 9.647236], [6.099502, 2.592305, 9.902278], [-1.313363, 8.407448, 8.462839], [4.866826, 4.390211, 8.726969], [6.108351, 2.676129, 7.479091], [6.097865, 6.19355, 7.515705], [-0.081676, 4.472105, 6.31131], [-0.089552, 8.04193, 6.290898], [6.096358, 6.189397, 5.069368], [6.141362, 2.644847, 5.149692]]}}, {"cell": "(10-13) twin boundary with one Ga", "site": "in place of one Co, 0.0 Å from site 2, with like sites only 2.47 Å apart, 12 neighbours at 2.46–2.61 Å and the next at 3.45", "energy_from_the_grain_eV": -0.03, "dft_version": "0.2.0", "k_mesh": [5, 4, 2], "energy_eV": -491283.05841099756, "stress_GPa": [[0.7556, -0.0428, 0.0463], [-0.0428, -0.8103, 0.6363], [0.0463, 0.6363, -2.0178]], "total_site_moment_bohr_magnetons": 180.1, "start_made_by": "relaxation in the learned potential PET-OMat", "start_angstrom": {"symbols": ["Co", "Co", "Co", "Co", "Co", "Co", "Co", "Co", "Co", "Co", "Co", "Co", "Co", "Co", "Co", "Co", "Co", "Co", "Co", "Co", "Co", "Co", "Co", "Co", "Co", "Co", "Co", "Co", "Co", "Co", "Co", "Co", "Co", "Co", "Co", "Co", "Co", "Co", "Co", "Co", "Co", "Co", "Co", "Co", "Co", "Co", "Co", "Co", "Co", "Co", "Co", "Co", "Co", "Co", "Co", "Co", "Ga", "Co", "Co", "Co", "Co", "Co", "Co", "Co", "Co", "Co", "Co", "Co", "Co", "Co", "Co", "Co", "Co", "Co", "Co", "Co", "Co", "Co", "Co", "Co", "Co", "Co", "Co", "Co", "Co", "Co", "Co", "Co", "Co", "Co", "Co", "Co", "Co", "Co", "Co", "Co"], "cell": [[7.4136, 0.0, 0.0], [-1.2356, 7.573413, 0.0], [-1.215007, 3.408036, 18.323157]], "positions": [[-0.065369, 6.658762, 14.481018], [2.403053, 10.196005, 14.25205], [1.169048, 8.50065, 15.616657], [-0.067076, 4.404206, 15.421897], [2.404211, 10.312495, 16.727031], [1.168498, 6.220851, 16.559324], [-0.065757, 4.548558, 17.870633], [-0.066862, 8.039098, 17.678346], [2.384258, 2.959433, 0.678341], [2.383276, 6.449455, 0.486073], [1.148603, 4.777377, 1.798055], [-0.086604, 0.686634, 1.629808], [2.384938, 6.594786, 2.934257], [1.149143, 2.499748, 2.739613], [-0.085398, 0.798918, 4.106876], [2.382531, 4.341347, 3.876306], [3.643002, 8.361867, 13.22129], [1.165811, 4.83314, 13.301656], [-0.072845, 2.967056, 12.076512], [-0.071765, 6.555126, 12.061807], [1.162412, 4.817751, 10.848843], [1.150371, 8.330238, 10.87974], [2.379562, 6.598527, 9.660637], [1.157822, 2.598408, 9.904464], [1.1151, 8.40796, 8.452862], [-0.073228, 4.389067, 8.720097], [1.159545, 2.679567, 7.475197], [1.155247, 6.187139, 7.510329], [2.390552, 4.440531, 6.297631], [2.368483, 8.025672, 6.240521], [1.151121, 6.165581, 5.051548], [1.14394, 2.63324, 5.144601], [2.40463, 6.657733, 14.48536], [4.875923, 10.196591, 14.251447], [3.639811, 8.500131, 15.625413], [2.402793, 4.403549, 15.422701], [4.876181, 10.312134, 16.726738], [3.640189, 6.22048, 16.560122], [2.40484, 4.548884, 17.870849], [2.403336, 8.038581, 17.680184], [4.855665, 2.959995, 0.678693], [4.85509, 6.449005, 0.485965], [3.619535, 4.77798, 1.798829], [2.384202, 0.686558, 1.629861], [4.856469, 6.594993, 2.933945], [3.619781, 2.49811, 2.738757], [2.383478, 0.800149, 4.106458], [4.85546, 4.342068, 3.873157], [-1.299398, 8.362924, 13.210244], [3.636846, 4.834826, 13.306914], [2.398129, 2.971893, 12.074151], [2.397853, 6.551394, 12.069048], [3.630771, 4.815591, 10.85564], [3.627277, 8.344189, 10.933722], [4.875909, 6.593349, 9.659749], [3.621568, 2.614824, 9.935125], [3.628806, 8.399639, 8.456464], [2.392171, 4.38507, 8.723276], [3.60314, 2.697098, 7.470973], [3.628339, 6.139672, 7.487822], [4.861723, 4.441959, 6.293052], [4.879416, 8.025162, 6.241497], [3.6214, 6.16212, 5.053342], [3.618408, 2.636417, 5.141448], [4.87729, 6.657998, 14.485847], [-0.067073, 10.195276, 14.249827], [-1.30288, 8.500809, 15.616032], [4.875321, 4.403751, 15.423079], [-0.066911, 10.311508, 16.726087], [-1.301301, 6.220777, 16.559282], [4.876828, 4.548847, 17.870943], [4.876681, 8.038414, 17.680017], [-0.086363, 2.959359, 0.678333], [-0.087409, 6.449677, 0.486467], [6.091586, 4.777323, 1.798444], [4.85572, 0.686295, 1.628571], [-0.086243, 6.593473, 2.935032], [6.091921, 2.498309, 2.739312], [4.856193, 0.801971, 4.101424], [-0.086743, 4.339981, 3.876252], [1.172296, 8.363285, 13.211098], [6.110959, 4.835274, 13.303452], [4.870346, 2.978033, 12.08967], [4.870277, 6.551604, 12.070555], [6.100798, 4.820889, 10.849317], [-1.313804, 8.328485, 10.877788], [-0.078036, 6.612296, 9.643469], [6.110344, 2.615671, 9.935123], [-1.271438, 8.406975, 8.452903], [4.866862, 4.376883, 8.715813], [6.132708, 2.69615, 7.471014], [6.099026, 6.185735, 7.51266], [-0.085834, 4.446095, 6.29983], [-0.082545, 8.030392, 6.280066], [6.092765, 6.162033, 5.055262], [6.08804, 2.635146, 5.142341]]}, "relaxed_by_dft_angstrom": {"symbols": ["Co", "Co", "Co", "Co", "Co", "Co", "Co", "Co", "Co", "Co", "Co", "Co", "Co", "Co", "Co", "Co", "Co", "Co", "Co", "Co", "Co", "Co", "Co", "Co", "Co", "Co", "Co", "Co", "Co", "Co", "Co", "Co", "Co", "Co", "Co", "Co", "Co", "Co", "Co", "Co", "Co", "Co", "Co", "Co", "Co", "Co", "Co", "Co", "Co", "Co", "Co", "Co", "Co", "Co", "Co", "Co", "Ga", "Co", "Co", "Co", "Co", "Co", "Co", "Co", "Co", "Co", "Co", "Co", "Co", "Co", "Co", "Co", "Co", "Co", "Co", "Co", "Co", "Co", "Co", "Co", "Co", "Co", "Co", "Co", "Co", "Co", "Co", "Co", "Co", "Co", "Co", "Co", "Co", "Co", "Co", "Co"], "cell": [[7.4136, 0.0, 0.0], [-1.2356, 7.573413, 0.0], [-1.215007, 3.408036, 18.323157]], "positions": [[-0.065684, 6.650926, 14.481553], [2.403383, 10.187909, 14.250367], [1.168367, 8.49337, 15.616193], [-0.067405, 4.399286, 15.423463], [2.40424, 10.310499, 16.724627], [1.167581, 6.219211, 16.559592], [-0.065747, 4.548177, 17.868693], [-0.067034, 8.038511, 17.679331], [2.384611, 2.960276, 0.677806], [2.383385, 6.451756, 0.485994], [1.149052, 4.782084, 1.798647], [-0.085338, 0.691883, 1.63135], [2.384524, 6.604599, 2.929309], [1.149268, 2.510389, 2.737285], [-0.086071, 0.812018, 4.102742], [2.382063, 4.353811, 3.873005], [3.642796, 8.34539, 13.23478], [1.166002, 4.821159, 13.300466], [-0.068671, 2.952986, 12.070707], [-0.072726, 6.548262, 12.059371], [1.158229, 4.805676, 10.855448], [1.153311, 8.317931, 10.871558], [2.382082, 6.592719, 9.664965], [1.15621, 2.591904, 9.899598], [1.114607, 8.409199, 8.453084], [-0.075721, 4.388571, 8.716172], [1.161807, 2.694444, 7.470772], [1.154257, 6.193368, 7.506921], [2.389011, 4.456709, 6.296342], [2.369266, 8.04026, 6.253745], [1.152223, 6.18098, 5.056438], [1.144742, 2.647205, 5.136251], [2.401572, 6.647511, 14.487504], [4.875139, 10.190079, 14.249562], [3.639446, 8.49259, 15.628837], [2.402075, 4.396541, 15.426191], [4.876653, 10.309627, 16.725109], [3.639358, 6.216617, 16.56201], [2.404337, 4.54784, 17.870404], [2.402734, 8.03913, 17.680239], [4.855626, 2.961689, 0.678492], [4.855152, 6.4514, 0.48614], [3.62009, 4.782585, 1.798859], [2.383255, 0.691652, 1.631542], [4.857117, 6.605046, 2.928385], [3.62046, 2.505564, 2.74024], [2.385392, 0.8139, 4.102022], [4.857548, 4.358374, 3.871453], [-1.301472, 8.351064, 13.211173], [3.636173, 4.820676, 13.309629], [2.393094, 2.957853, 12.069071], [2.399981, 6.536915, 12.072381], [3.630201, 4.790139, 10.864063], [3.626543, 8.330501, 10.943065], [4.875853, 6.589986, 9.665356], [3.627014, 2.600199, 9.930364], [3.631017, 8.40959, 8.464262], [2.392166, 4.388747, 8.724735], [3.603063, 2.694018, 7.470884], [3.628677, 6.150872, 7.480138], [4.861904, 4.456309, 6.296732], [4.879343, 8.037568, 6.254092], [3.62206, 6.168415, 5.043506], [3.623668, 2.654314, 5.133094], [4.87882, 6.64805, 14.489154], [-0.067351, 10.186081, 14.247213], [-1.303144, 8.492528, 15.616109], [4.874655, 4.398323, 15.425196], [-0.067497, 10.308218, 16.723014], [-1.301639, 6.218925, 16.560155], [4.87688, 4.54858, 17.870144], [4.876885, 8.039299, 17.679671], [-0.0866, 2.960506, 0.677799], [-0.087499, 6.451931, 0.487067], [6.092085, 4.781288, 1.798215], [4.855096, 0.692203, 1.627263], [-0.085447, 6.600074, 2.934935], [6.092158, 2.50386, 2.740229], [4.855679, 0.808572, 4.107344], [-0.08618, 4.352952, 3.871097], [1.173567, 8.351154, 13.211464], [6.111551, 4.825927, 13.303034], [4.87145, 2.968049, 12.109363], [4.867565, 6.539372, 12.075165], [6.103866, 4.803507, 10.851953], [-1.317422, 8.315732, 10.869513], [-0.078276, 6.596875, 9.64437], [6.101902, 2.605978, 9.931428], [-1.26767, 8.408535, 8.453127], [4.865705, 4.388269, 8.721768], [6.13179, 2.694991, 7.468472], [6.099349, 6.195291, 7.507393], [-0.081621, 4.456407, 6.291383], [-0.082786, 8.051529, 6.277937], [6.091202, 6.17741, 5.060033], [6.085809, 2.65178, 5.133157]]}}, {"cell": "clean Σ7(0001) twist boundary", "dft_version": "0.2.0", "k_mesh": [5, 5, 2], "energy_eV": -431046.17620130535, "stress_GPa": [[-1.3442, -0.006, 0.0108], [-0.006, -1.329, -0.0313], [0.0108, -0.0313, -3.2466]], "total_site_moment_bohr_magnetons": 160.09, "start_made_by": "relaxation in the learned potential PET-OMat", "start_angstrom": {"symbols": ["Co", "Co", "Co", "Co", "Co", "Co", "Co", "Co", "Co", "Co", "Co", "Co", "Co", "Co", "Co", "Co", "Co", "Co", "Co", "Co", "Co", "Co", "Co", "Co", "Co", "Co", "Co", "Co", "Co", "Co", "Co", "Co", "Co", "Co", "Co", "Co", "Co", "Co", "Co", "Co", "Co", "Co", "Co", "Co", "Co", "Co", "Co", "Co", "Co", "Co", "Co", "Co", "Co", "Co", "Co", "Co", "Co", "Co", "Co", "Co", "Co", "Co", "Co", "Co", "Co", "Co", "Co", "Co", "Co", "Co", "Co", "Co", "Co", "Co", "Co", "Co", "Co", "Co", "Co", "Co", "Co", "Co", "Co", "Co"], "cell": [[6.178, 2.140122, 0.0], [1.2356, 6.420366, 0.0], [1.2356, -3.56687, 24.167073]], "positions": [[3.109958, 3.232717, 21.205928], [8.099019, 4.728176, 19.216501], [3.102737, -1.06841, 21.168282], [1.842533, -1.735277, 19.167559], [4.30839, 1.082923, 21.205928], [3.066512, 0.329176, 19.167559], [5.570951, 3.195693, 21.205928], [4.329766, 2.503778, 19.193029], [5.565366, -1.063092, 21.180393], [5.607125, 4.547676, 19.216501], [6.792076, 1.072266, 21.168282], [5.461155, 0.375604, 19.216501], [8.036886, 3.227232, 21.168282], [6.844653, 2.497068, 19.167559], [0.62075, 0.366037, 1.018913], [8.038783, 4.641519, 23.182431], [1.853599, 2.504658, 1.017459], [1.856845, -1.771724, 23.183884], [3.093213, 4.64079, 1.018913], [3.09092, 0.359794, 23.183884], [4.332936, 6.784751, 1.018913], [4.329766, 2.503778, 23.198662], [4.329766, 2.503778, 1.002681], [4.326596, -1.777195, 23.182431], [5.568612, 4.647761, 1.017459], [5.56632, 0.366766, 23.182431], [6.802687, 6.77928, 1.017459], [6.805933, 2.502897, 23.183884], [0.560513, 0.27938, 4.984842], [5.549575, 1.774838, 2.995415], [1.814879, 2.510487, 5.033784], [0.622646, 1.780323, 3.033061], [3.198378, 4.631952, 4.984842], [1.867456, 3.935289, 3.033061], [3.052408, 0.459879, 4.984842], [3.094166, 6.070648, 3.02095], [4.329766, 2.503778, 5.008314], [3.088582, 1.811862, 2.995415], [5.593021, 4.678379, 5.033784], [4.351142, 3.924633, 2.995415], [6.816999, 6.742833, 5.033784], [5.556796, 6.075965, 3.033061], [1.35106, -1.677017, 15.078952], [6.196111, 0.234161, 17.068379], [4.862754, 3.838095, 15.116598], [3.460077, 3.582513, 17.117321], [7.140845, 2.893567, 15.078952], [5.698824, 2.717583, 17.117321], [3.261794, -0.125582, 15.078952], [1.858566, -0.349718, 17.091851], [6.800966, 5.357274, 15.104486], [4.126539, -1.165478, 17.068379], [2.90772, 2.2982, 15.116598], [7.609048, 4.162406, 17.068379], [5.218825, 1.375039, 15.116598], [3.830398, 1.211237, 17.117321], [2.564355, 4.742569, 11.098894], [6.095178, 0.264987, 13.102449], [4.855951, 3.824851, 11.100347], [3.448776, 3.620003, 13.100996], [7.151322, 2.913273, 11.098894], [5.736941, 2.708625, 13.100996], [3.273622, -0.144509, 11.098894], [1.858566, -0.349718, 13.086218], [6.800966, 5.357274, 11.115126], [5.38591, 5.152064, 13.102449], [2.922591, 2.298931, 11.100347], [1.508211, 2.094282, 13.102449], [5.210756, 1.387552, 11.100347], [3.803581, 1.182705, 13.100996], [2.463421, 4.773394, 7.132964], [7.308473, 6.684573, 9.122391], [4.829134, 3.796319, 7.084023], [3.440708, 3.632517, 9.084745], [1.050484, 0.84515, 7.132964], [5.751812, 2.709356, 9.084745], [4.532993, 6.173033, 7.132964], [1.858566, -0.349718, 9.096857], [6.800966, 5.357274, 7.109492], [5.397738, 5.133138, 9.122391], [2.960709, 2.289972, 7.084023], [1.518688, 2.113989, 9.122391], [5.199456, 1.425042, 7.084023], [3.796779, 1.169461, 9.084745]]}, "relaxed_by_dft_angstrom": {"symbols": ["Co", "Co", "Co", "Co", "Co", "Co", "Co", "Co", "Co", "Co", "Co", "Co", "Co", "Co", "Co", "Co", "Co", "Co", "Co", "Co", "Co", "Co", "Co", "Co", "Co", "Co", "Co", "Co", "Co", "Co", "Co", "Co", "Co", "Co", "Co", "Co", "Co", "Co", "Co", "Co", "Co", "Co", "Co", "Co", "Co", "Co", "Co", "Co", "Co", "Co", "Co", "Co", "Co", "Co", "Co", "Co", "Co", "Co", "Co", "Co", "Co", "Co", "Co", "Co", "Co", "Co", "Co", "Co", "Co", "Co", "Co", "Co", "Co", "Co", "Co", "Co", "Co", "Co", "Co", "Co", "Co", "Co", "Co", "Co"], "cell": [[6.178, 2.140122, 0.0], [1.2356, 6.420366, 0.0], [1.2356, -3.56687, 24.167073]], "positions": [[3.113488, 3.237392, 21.178122], [8.104955, 4.732617, 19.207993], [3.109112, -1.064983, 21.14821], [1.845696, -1.74068, 19.164713], [4.302576, 1.083643, 21.178122], [3.06961, 0.334617, 19.164713], [5.573234, 3.190298, 21.178122], [4.329766, 2.503778, 19.206269], [5.565366, -1.063092, 21.175832], [5.608003, 4.540315, 19.207993], [6.791856, 1.065032, 21.14821], [5.454341, 0.378523, 19.207993], [8.030731, 3.231041, 21.14821], [6.838393, 2.497031, 19.164713], [0.619379, 0.366729, 1.002921], [8.040153, 4.640826, 23.198422], [1.853692, 2.502887, 0.995248], [1.855358, -1.77269, 23.206095], [3.093298, 4.639257, 1.002921], [3.0925, 0.358989, 23.206095], [4.334221, 6.785591, 1.002921], [4.329766, 2.503778, 23.218346], [4.329766, 2.503778, 0.982997], [4.325311, -1.778036, 23.198422], [5.567032, 4.648567, 0.995248], [5.566234, 0.368299, 23.198422], [6.804175, 6.780246, 0.995248], [6.805841, 2.504668, 23.206095], [0.554578, 0.274939, 4.99335], [5.546044, 1.770163, 3.023222], [1.821139, 2.510525, 5.03663], [0.628802, 1.776515, 3.053133], [3.205192, 4.629032, 4.99335], [1.867677, 3.942524, 3.053133], [3.051529, 0.467241, 4.99335], [3.094166, 6.070648, 3.025511], [4.329766, 2.503778, 4.995074], [3.086298, 1.817257, 3.023222], [5.589923, 4.672939, 5.03663], [4.356956, 3.923913, 3.023222], [6.813837, 6.748235, 5.03663], [5.55042, 6.072539, 3.053133], [1.356725, -1.678507, 15.106758], [6.203522, 0.234343, 17.076887], [4.869883, 3.839346, 15.13667], [3.459219, 3.588715, 17.120167], [7.136722, 2.889405, 15.106758], [5.704623, 2.715225, 17.120167], [3.260251, -0.119931, 15.106758], [1.858566, -0.349718, 17.078611], [6.800966, 5.357274, 15.109048], [4.122676, -1.15915, 17.076887], [2.903072, 2.303748, 15.13667], [7.6055, 4.155896, 17.076887], [5.216344, 1.368239, 15.13667], [3.825457, 1.207394, 17.120167], [2.563706, 4.741177, 11.114885], [6.095826, 0.266379, 13.086458], [4.854928, 3.8263, 11.122559], [3.44701, 3.619842, 13.078785], [7.15044, 2.914531, 11.114885], [5.737685, 2.710235, 13.078785], [3.275152, -0.144374, 11.114885], [1.858566, -0.349718, 13.066533], [6.800966, 5.357274, 11.13481], [5.384381, 5.15193, 13.086458], [2.921848, 2.29732, 11.122559], [1.509092, 2.093025, 13.086458], [5.212523, 1.387713, 11.122559], [3.804604, 1.181256, 13.078785], [2.45601, 4.773212, 7.124457], [7.302807, 6.686062, 9.094585], [4.834076, 3.800162, 7.081176], [3.443188, 3.639317, 9.064674], [1.054032, 0.851659, 7.124457], [5.756461, 2.703808, 9.064674], [4.536856, 6.166706, 7.124457], [1.858566, -0.349718, 9.092295], [6.800966, 5.357274, 7.122733], [5.399281, 5.127486, 9.094585], [2.95491, 2.292331, 7.081176], [1.52281, 2.118151, 9.094585], [5.200313, 1.418841, 7.081176], [3.78965, 1.168209, 9.064674]]}}, {"cell": "Σ7(0001) twist boundary with one Ga", "site": "in place of one Co, 0.2 Å from site 1, with like sites only 2.26 Å apart, 10 neighbours at 2.32–2.56 Å and the next at 3.03", "energy_from_the_grain_eV": 0.105, "dft_version": "0.2.0", "k_mesh": [5, 5, 2], "energy_eV": -429704.99729385343, "stress_GPa": [[-1.7194, 0.0273, 0.2647], [0.0273, -1.6934, 0.2935], [0.2647, 0.2935, -3.8346]], "total_site_moment_bohr_magnetons": 157.09, "start_made_by": "relaxation in the learned potential PET-OMat", "start_angstrom": {"symbols": ["Co", "Co", "Co", "Co", "Co", "Co", "Co", "Co", "Co", "Co", "Co", "Co", "Co", "Co", "Co", "Co", "Co", "Co", "Co", "Co", "Co", "Co", "Co", "Co", "Co", "Co", "Co", "Co", "Ga", "Co", "Co", "Co", "Co", "Co", "Co", "Co", "Co", "Co", "Co", "Co", "Co", "Co", "Co", "Co", "Co", "Co", "Co", "Co", "Co", "Co", "Co", "Co", "Co", "Co", "Co", "Co", "Co", "Co", "Co", "Co", "Co", "Co", "Co", "Co", "Co", "Co", "Co", "Co", "Co", "Co", "Co", "Co", "Co", "Co", "Co", "Co", "Co", "Co", "Co", "Co", "Co", "Co", "Co", "Co"], "cell": [[6.178, 2.140122, 0.0], [1.2356, 6.420366, 0.0], [1.2356, -3.56687, 24.167073]], "positions": [[3.168713, 3.29986, 21.17579], [8.15318, 4.785688, 19.193654], [3.17113, -1.006361, 21.150131], [1.913462, -1.700384, 19.156997], [4.358637, 1.146081, 21.178307], [3.112294, 0.373864, 19.178183], [5.628415, 3.254393, 21.172382], [4.371322, 2.55868, 19.20831], [5.628947, -0.992679, 21.174116], [5.691667, 4.610531, 19.212464], [6.860811, 1.131346, 21.147006], [5.525405, 0.472863, 19.221178], [8.089581, 3.298084, 21.148424], [6.887948, 2.561656, 19.170512], [0.685971, 0.437182, 0.995356], [8.101616, 4.708532, 23.195434], [1.923361, 2.579973, 0.985466], [1.91848, -1.705688, 23.202961], [3.164214, 4.708138, 0.992186], [3.154067, 0.427532, 23.198944], [4.405562, 6.859966, 0.993034], [4.392607, 2.571965, 23.212775], [4.391646, 2.574301, 0.978777], [4.38901, -1.710439, 23.190737], [5.627085, 4.721359, 0.983713], [5.629811, 0.43512, 23.190334], [6.870769, 6.848428, 0.986745], [6.867896, 2.5727, 23.198073], [0.646878, 0.382355, 4.95734], [5.596484, 1.835509, 2.983701], [1.905295, 2.62312, 5.043714], [0.698015, 1.885814, 2.991136], [3.274837, 4.689984, 5.012861], [1.945282, 4.025108, 3.047528], [3.195768, 0.520879, 5.016312], [3.189639, 6.135988, 2.972045], [4.346839, 2.565879, 5.008399], [3.143002, 1.884799, 3.025435], [5.6154, 4.759756, 5.055797], [4.42448, 3.988129, 3.027912], [6.864755, 6.786032, 5.033813], [5.622146, 6.14156, 3.046276], [1.30235, -1.735823, 15.120479], [6.146069, 0.146052, 17.079472], [4.814919, 3.768122, 15.146913], [3.402456, 3.534469, 17.123028], [7.083966, 2.832092, 15.118102], [5.674906, 2.647237, 17.137221], [3.207562, -0.177174, 15.115044], [1.810838, -0.394986, 17.085255], [6.740669, 5.290703, 15.11876], [4.039059, -1.238853, 17.072107], [2.845833, 2.242725, 15.145258], [7.558395, 4.104845, 17.100599], [5.168144, 1.305147, 15.144032], [3.792285, 1.164255, 17.115791], [2.501342, 4.669832, 11.133954], [6.037675, 0.19981, 13.101578], [4.793145, 3.762909, 11.141057], [3.388475, 3.55596, 13.093833], [7.089635, 2.847331, 11.135869], [5.679969, 2.646018, 13.09135], [3.214559, -0.213012, 11.135011], [1.799321, -0.414312, 13.080692], [6.738631, 5.291183, 11.150502], [5.325522, 5.086894, 13.101822], [2.86351, 2.230107, 11.139537], [1.45097, 2.029252, 13.098452], [5.152654, 1.31788, 11.142965], [3.746578, 1.118172, 13.093003], [2.407457, 4.666818, 7.132016], [7.241172, 6.620999, 9.107932], [4.782852, 3.754669, 7.09551], [3.383481, 3.566698, 9.079534], [0.962695, 0.76241, 7.226854], [5.677572, 2.632788, 9.096655], [4.436954, 6.094316, 7.138553], [1.791684, -0.42919, 9.123738], [6.749686, 5.296558, 7.135353], [5.338485, 5.06345, 9.10503], [2.896823, 2.206378, 7.113921], [1.459987, 2.051725, 9.115405], [5.117491, 1.341362, 7.102268], [3.72486, 1.089612, 9.089601]]}, "relaxed_by_dft_angstrom": {"symbols": ["Co", "Co", "Co", "Co", "Co", "Co", "Co", "Co", "Co", "Co", "Co", "Co", "Co", "Co", "Co", "Co", "Co", "Co", "Co", "Co", "Co", "Co", "Co", "Co", "Co", "Co", "Co", "Co", "Ga", "Co", "Co", "Co", "Co", "Co", "Co", "Co", "Co", "Co", "Co", "Co", "Co", "Co", "Co", "Co", "Co", "Co", "Co", "Co", "Co", "Co", "Co", "Co", "Co", "Co", "Co", "Co", "Co", "Co", "Co", "Co", "Co", "Co", "Co", "Co", "Co", "Co", "Co", "Co", "Co", "Co", "Co", "Co", "Co", "Co", "Co", "Co", "Co", "Co", "Co", "Co", "Co", "Co", "Co", "Co"], "cell": [[6.178, 2.140122, 0.0], [1.2356, 6.420366, 0.0], [1.2356, -3.56687, 24.167073]], "positions": [[3.162145, 3.300554, 21.188662], [8.152429, 4.789579, 19.192112], [3.166724, -1.007386, 21.161273], [1.907163, -1.699719, 19.140111], [4.359346, 1.142035, 21.193918], [3.111184, 0.369389, 19.179241], [5.620836, 3.254668, 21.192625], [4.364995, 2.564327, 19.209504], [5.62391, -0.993908, 21.182406], [5.692068, 4.60664, 19.215879], [6.859697, 1.131226, 21.156172], [5.517596, 0.473273, 19.214989], [8.0875, 3.297922, 21.160915], [6.892532, 2.557615, 19.184284], [0.686706, 0.441033, 1.00084], [8.098613, 4.706253, 23.190122], [1.92458, 2.579765, 1.00219], [1.918535, -1.700704, 23.19379], [3.161357, 4.711954, 1.004881], [3.153451, 0.428396, 23.185383], [4.408814, 6.864558, 1.01113], [4.393169, 2.572292, 23.203572], [4.392092, 2.58073, 0.995799], [4.388817, -1.709912, 23.176264], [5.626776, 4.722434, 1.004045], [5.630331, 0.435443, 23.175761], [6.870474, 6.847904, 1.009185], [6.867628, 2.570547, 23.190396], [0.668427, 0.394696, 4.915735], [5.600702, 1.847578, 2.947436], [1.912441, 2.629048, 5.058454], [0.702371, 1.904669, 2.961604], [3.280624, 4.718213, 5.022208], [1.954961, 4.031854, 3.031546], [3.206066, 0.526017, 5.033688], [3.194335, 6.141106, 2.946914], [4.360444, 2.585591, 5.031123], [3.14694, 1.889902, 3.023738], [5.63691, 4.766236, 5.059528], [4.424901, 3.994345, 3.023056], [6.878907, 6.799259, 5.027049], [5.628526, 6.146507, 3.046215], [1.304996, -1.7291, 15.112017], [6.149996, 0.148111, 17.076205], [4.817277, 3.76854, 15.149436], [3.410414, 3.534167, 17.114898], [7.082039, 2.836311, 15.122886], [5.677279, 2.650886, 17.158126], [3.211902, -0.176015, 15.10924], [1.80755, -0.389709, 17.088396], [6.743178, 5.294077, 15.119878], [4.04306, -1.230446, 17.078774], [2.846156, 2.242861, 15.144573], [7.559424, 4.108344, 17.101664], [5.171229, 1.309215, 15.141269], [3.796473, 1.165493, 17.119438], [2.501647, 4.666275, 11.136087], [6.036638, 0.196699, 13.10537], [4.793686, 3.756364, 11.139069], [3.390577, 3.553634, 13.099541], [7.088442, 2.842741, 11.126394], [5.679599, 2.643426, 13.094872], [3.210984, -0.214503, 11.13334], [1.796797, -0.415079, 13.083702], [6.736715, 5.287149, 11.144475], [5.324643, 5.085282, 13.103771], [2.858964, 2.227448, 11.135848], [1.451463, 2.027087, 13.097478], [5.153898, 1.314617, 11.138092], [3.746602, 1.115526, 13.095215], [2.406387, 4.63635, 7.129334], [7.235602, 6.618657, 9.107277], [4.764746, 3.746657, 7.087512], [3.376764, 3.554595, 9.080373], [0.953166, 0.735008, 7.196686], [5.669702, 2.629299, 9.087577], [4.43409, 6.090731, 7.147131], [1.784139, -0.4365, 9.112262], [6.738549, 5.28084, 7.134348], [5.332722, 5.057266, 9.11462], [2.888578, 2.194388, 7.128648], [1.447477, 2.033451, 9.112107], [5.110575, 1.332662, 7.087663], [3.722919, 1.0783, 9.098976]]}}, {"cell": "Σ7(0001) twist boundary with one Ga", "site": "in place of one Co, 0.0 Å from site 3, 12 neighbours at 2.45–2.55 Å and the next at 3.49", "energy_from_the_grain_eV": 0.133, "dft_version": "0.2.0", "k_mesh": [5, 5, 2], "energy_eV": -429704.96970196714, "stress_GPa": [[-1.8664, -0.0092, 0.0074], [-0.0092, -1.8431, -0.0231], [0.0074, -0.0231, -3.738]], "total_site_moment_bohr_magnetons": 157.13, "start_made_by": "relaxation in the learned potential PET-OMat", "start_angstrom": {"symbols": ["Co", "Co", "Co", "Co", "Co", "Co", "Co", "Co", "Co", "Co", "Co", "Co", "Co", "Co", "Co", "Co", "Co", "Co", "Co", "Co", "Co", "Co", "Co", "Co", "Co", "Co", "Co", "Co", "Co", "Co", "Co", "Co", "Co", "Co", "Co", "Co", "Ga", "Co", "Co", "Co", "Co", "Co", "Co", "Co", "Co", "Co", "Co", "Co", "Co", "Co", "Co", "Co", "Co", "Co", "Co", "Co", "Co", "Co", "Co", "Co", "Co", "Co", "Co", "Co", "Co", "Co", "Co", "Co", "Co", "Co", "Co", "Co", "Co", "Co", "Co", "Co", "Co", "Co", "Co", "Co", "Co", "Co", "Co", "Co"], "cell": [[6.178, 2.140122, 0.0], [1.2356, 6.420366, 0.0], [1.2356, -3.56687, 24.167073]], "positions": [[3.115888, 3.238293, 21.176816], [8.107858, 4.733825, 19.209386], [3.11146, -1.064432, 21.146689], [1.847921, -1.739645, 19.166713], [4.304714, 1.084457, 21.176816], [3.071719, 0.335212, 19.166713], [5.575578, 3.190929, 21.176816], [4.33206, 2.50456, 19.208393], [5.56766, -1.06231, 21.174123], [5.61036, 4.540356, 19.209386], [6.793924, 1.065882, 21.146689], [5.455961, 0.37962, 19.209386], [8.033197, 3.231984, 21.146689], [6.84094, 2.497746, 19.166713], [0.620453, 0.370164, 0.994131], [8.042639, 4.640669, 23.192832], [1.852054, 2.500607, 0.988923], [1.856427, -1.771613, 23.200225], [3.093904, 4.637655, 0.994131], [3.09515, 0.358562, 23.200225], [4.339423, 6.786102, 0.994131], [4.33206, 2.50456, 23.213556], [4.33206, 2.50456, 0.972001], [4.326695, -1.776952, 23.192832], [5.568639, 4.654285, 0.988923], [5.569244, 0.369717, 23.192832], [6.811087, 6.779154, 0.988923], [6.809002, 2.506363, 23.200225], [0.60733, 0.275362, 4.973691], [5.560704, 1.76618, 2.98634], [1.787263, 2.493409, 5.058563], [0.625417, 1.782635, 3.054308], [3.182568, 4.673692, 4.973691], [1.868187, 3.935718, 3.054308], [3.028282, 0.424504, 4.973691], [3.09646, 6.07143, 2.995995], [4.33206, 2.50456, 5.029753], [3.078283, 1.809711, 2.98634], [5.594802, 4.713994, 5.058563], [4.357193, 3.937787, 2.98634], [6.849716, 6.726641, 5.058563], [5.560176, 6.075569, 3.054308], [1.359339, -1.677819, 15.115676], [6.206641, 0.234883, 17.082684], [4.872318, 3.840296, 15.145471], [3.461691, 3.589205, 17.12578], [7.138775, 2.889957, 15.115676], [5.706575, 2.715999, 17.12578], [3.262466, -0.118826, 15.115676], [1.86086, -0.348936, 17.084112], [6.80326, 5.358056, 15.118438], [4.124767, -1.157533, 17.082684], [2.90515, 2.304568, 15.145471], [7.607172, 4.156085, 17.082684], [5.218713, 1.368814, 15.145471], [3.827914, 1.208475, 17.12578], [2.564959, 4.744538, 11.131943], [6.098502, 0.266385, 13.098871], [4.858688, 3.828204, 11.14036], [3.449607, 3.620901, 13.090947], [7.155487, 2.914923, 11.131943], [5.740067, 2.710615, 13.090947], [3.275732, -0.145783, 11.131943], [1.86086, -0.348936, 13.080055], [6.80326, 5.358056, 11.149296], [5.387155, 5.153432, 13.098871], [2.922437, 2.29881, 11.14036], [1.510522, 2.093863, 13.098871], [5.215055, 1.386664, 11.14036], [3.806507, 1.182162, 13.090947], [2.473275, 4.768659, 7.132294], [7.309209, 6.686813, 9.105665], [4.847155, 3.820963, 7.143527], [3.444269, 3.641789, 9.09362], [1.044219, 0.842142, 7.132294], [5.760826, 2.704794, 9.09362], [4.536284, 6.183122, 7.132294], [1.86086, -0.348936, 9.102804], [6.80326, 5.358056, 7.143401], [5.399546, 5.13184, 9.105665], [2.934474, 2.292444, 7.143527], [1.523024, 2.11539, 9.105665], [5.214551, 1.400273, 7.143527], [3.791086, 1.167095, 9.09362]]}, "relaxed_by_dft_angstrom": {"symbols": ["Co", "Co", "Co", "Co", "Co", "Co", "Co", "Co", "Co", "Co", "Co", "Co", "Co", "Co", "Co", "Co", "Co", "Co", "Co", "Co", "Co", "Co", "Co", "Co", "Co", "Co", "Co", "Co", "Co", "Co", "Co", "Co", "Co", "Co", "Co", "Co", "Ga", "Co", "Co", "Co", "Co", "Co", "Co", "Co", "Co", "Co", "Co", "Co", "Co", "Co", "Co", "Co", "Co", "Co", "Co", "Co", "Co", "Co", "Co", "Co", "Co", "Co", "Co", "Co", "Co", "Co", "Co", "Co", "Co", "Co", "Co", "Co", "Co", "Co", "Co", "Co", "Co", "Co", "Co", "Co", "Co", "Co", "Co", "Co"], "cell": [[6.178, 2.140122, 0.0], [1.2356, 6.420366, 0.0], [1.2356, -3.56687, 24.167073]], "positions": [[3.116026, 3.237621, 21.189619], [8.108379, 4.738276, 19.209115], [3.111404, -1.062485, 21.154776], [1.847182, -1.737957, 19.166875], [4.305227, 1.084913, 21.189619], [3.070626, 0.333729, 19.166875], [5.574926, 3.191145, 21.189619], [4.33206, 2.50456, 19.207392], [5.56766, -1.06231, 21.190782], [5.613955, 4.537679, 19.209115], [6.795637, 1.064957, 21.154776], [5.451845, 0.377846, 19.209115], [8.031539, 3.230962, 21.154776], [6.842772, 2.497541, 19.166875], [0.618044, 0.371459, 1.014921], [8.044401, 4.638485, 23.181789], [1.852444, 2.500893, 1.005743], [1.858002, -1.770899, 23.190215], [3.093987, 4.634922, 1.014921], [3.093745, 0.359569, 23.190215], [4.341748, 6.787542, 1.014921], [4.33206, 2.50456, 23.213421], [4.33206, 2.50456, 0.962906], [4.323923, -1.777385, 23.181789], [5.568693, 4.653803, 1.005743], [5.570256, 0.372335, 23.181789], [6.810643, 6.779349, 1.005743], [6.808833, 2.504642, 23.190215], [0.596717, 0.261431, 4.980157], [5.555343, 1.767324, 2.96823], [1.781189, 2.49267, 5.063605], [0.63154, 1.784115, 3.041202], [3.199938, 4.671467, 4.980157], [1.863843, 3.940282, 3.041202], [3.021524, 0.44066, 4.980157], [3.09646, 6.07143, 2.985924], [4.33206, 2.50456, 5.043909], [3.081954, 1.813783, 2.96823], [5.597199, 4.719623, 5.063605], [4.358883, 3.932571, 2.96823], [6.853392, 6.721751, 5.063605], [5.558396, 6.069526, 3.041202], [1.3588, -1.678071, 15.114609], [6.207229, 0.234204, 17.084305], [4.871135, 3.840034, 15.145101], [3.462039, 3.589255, 17.129144], [7.138826, 2.890549, 15.114609], [5.706444, 2.715672, 17.129144], [3.262954, -0.119166, 15.114609], [1.86086, -0.348936, 17.087798], [6.80326, 5.358056, 15.119387], [4.125061, -1.156685, 17.084305], [2.905968, 2.303675, 15.145101], [7.60629, 4.155915, 17.084305], [5.219077, 1.36997, 15.145101], [3.827696, 1.208752, 17.129144], [2.565712, 4.744491, 11.130354], [6.099063, 0.266376, 13.100683], [4.859083, 3.826204, 11.135982], [3.449645, 3.621085, 13.092064], [7.155071, 2.914296, 11.130354], [5.740207, 2.710491, 13.092064], [3.275396, -0.145108, 11.130354], [1.86086, -0.348936, 13.083402], [6.80326, 5.358056, 11.147988], [5.386882, 5.153921, 13.100683], [2.923971, 2.300153, 11.135982], [1.510235, 2.093382, 13.100683], [5.213126, 1.387322, 11.135982], [3.806328, 1.182103, 13.092064], [2.476054, 4.765818, 7.129427], [7.312169, 6.686476, 9.108836], [4.842623, 3.82561, 7.126366], [3.443621, 3.637471, 9.087813], [1.04037, 0.841156, 7.129427], [5.75741, 2.707515, 9.087813], [4.537355, 6.186948, 7.129427], [1.86086, -0.348936, 9.090609], [6.80326, 5.358056, 7.151981], [5.398359, 5.134573, 9.108836], [2.932715, 2.286195, 7.126366], [1.521252, 2.112995, 9.108836], [5.220841, 1.401874, 7.126366], [3.795149, 1.168693, 9.087813]]}}, {"cell": "Σ7(0001) twist boundary with one Ga", "site": "in place of one Co, 0.1 Å from site 2, with like sites only 2.35 Å apart, 12 neighbours at 2.36–2.80 Å and the next at 3.13", "energy_from_the_grain_eV": 0.159, "dft_version": "0.2.0", "k_mesh": [5, 5, 2], "energy_eV": -429704.9444058851, "stress_GPa": [[-1.8933, -0.0367, -0.2007], [-0.0367, -1.8088, -0.2347], [-0.2007, -0.2347, -3.7184]], "total_site_moment_bohr_magnetons": 157.17, "start_made_by": "relaxation in the learned potential PET-OMat", "start_angstrom": {"symbols": ["Co", "Co", "Co", "Co", "Co", "Co", "Co", "Co", "Co", "Co", "Co", "Co", "Co", "Co", "Co", "Co", "Co", "Co", "Co", "Co", "Co", "Co", "Co", "Co", "Co", "Co", "Co", "Co", "Co", "Co", "Co", "Co", "Co", "Co", "Co", "Co", "Co", "Co", "Ga", "Co", "Co", "Co", "Co", "Co", "Co", "Co", "Co", "Co", "Co", "Co", "Co", "Co", "Co", "Co", "Co", "Co", "Co", "Co", "Co", "Co", "Co", "Co", "Co", "Co", "Co", "Co", "Co", "Co", "Co", "Co", "Co", "Co", "Co", "Co", "Co", "Co", "Co", "Co", "Co", "Co", "Co", "Co", "Co", "Co"], "cell": [[6.178, 2.140122, 0.0], [1.2356, 6.420366, 0.0], [1.2356, -3.56687, 24.167073]], "positions": [[3.078908, 3.182729, 21.179048], [8.078871, 4.678015, 19.223591], [3.071519, -1.117735, 21.146236], [1.806421, -1.778153, 19.17792], [4.268259, 1.029759, 21.175395], [3.051162, 0.298259, 19.1632], [5.539876, 3.136839, 21.175806], [4.3075, 2.463421, 19.208942], [5.526075, -1.122341, 21.17436], [5.56076, 4.493312, 19.199627], [6.749561, 1.008792, 21.15209], [5.420942, 0.312142, 19.205583], [7.994139, 3.172046, 21.148368], [6.808511, 2.444456, 19.163939], [0.569467, 0.291106, 0.995199], [7.994776, 4.577787, 23.191936], [1.805074, 2.428807, 0.988707], [1.810642, -1.836667, 23.201974], [3.03641, 4.564519, 0.994323], [3.046061, 0.294643, 23.200882], [4.277508, 6.713562, 0.997721], [4.285944, 2.438108, 23.212255], [4.276967, 2.426709, 0.97808], [4.27918, -1.843062, 23.192892], [5.515812, 4.577154, 0.98632], [5.519505, 0.30156, 23.195588], [6.749841, 6.714179, 0.987379], [6.759597, 2.441001, 23.20319], [0.523171, 0.160844, 5.035834], [5.493572, 1.699612, 3.026866], [1.796052, 2.418456, 5.036178], [0.582483, 1.683864, 3.005537], [3.064589, 4.482315, 4.963067], [1.786535, 3.855602, 3.036373], [2.924639, 0.385719, 5.012264], [3.030216, 5.979102, 3.021567], [4.259956, 2.392487, 5.003577], [3.033229, 1.731613, 3.02932], [5.518032, 4.593199, 5.03163], [4.282147, 3.837801, 2.978807], [6.757097, 6.716706, 5.046868], [5.489612, 6.013264, 3.011805], [1.399226, -1.626299, 15.117024], [6.235645, 0.301438, 17.090775], [4.913459, 3.900091, 15.142105], [3.499573, 3.631549, 17.12861], [7.179993, 2.942471, 15.113924], [5.730201, 2.768374, 17.116992], [3.302231, -0.066647, 15.118264], [1.888872, -0.311872, 17.085062], [6.846389, 5.41774, 15.117864], [4.172912, -1.108601, 17.089133], [2.94823, 2.359302, 15.145386], [7.639126, 4.203588, 17.068752], [5.255471, 1.425326, 15.148419], [3.848312, 1.240111, 17.132595], [2.621765, 4.81966, 11.130703], [6.146579, 0.333435, 13.099726], [4.914191, 3.899386, 11.140942], [3.497023, 3.686184, 13.090352], [7.210187, 2.989452, 11.133683], [5.78713, 2.774863, 13.091048], [3.334854, -0.068143, 11.13107], [1.910504, -0.28476, 13.079772], [6.863875, 5.43257, 11.149395], [5.436477, 5.218688, 13.097278], [2.979587, 2.3707, 11.141816], [1.558813, 2.158963, 13.100333], [5.272341, 1.458109, 11.137843], [3.855104, 1.246215, 13.092497], [2.554419, 4.904575, 7.135595], [7.374338, 6.763425, 9.09623], [4.88002, 3.869938, 7.181987], [3.497538, 3.723968, 9.093325], [1.120011, 0.927845, 7.12034], [5.828329, 2.780671, 9.091622], [4.658355, 6.304163, 7.167472], [1.933823, -0.259139, 9.109556], [6.877669, 5.436311, 7.152344], [5.464821, 5.209181, 9.120608], [2.999105, 2.405656, 7.087919], [1.585743, 2.193363, 9.110815], [5.282203, 1.503566, 7.096194], [3.858009, 1.266091, 9.082683]]}, "relaxed_by_dft_angstrom": {"symbols": ["Co", "Co", "Co", "Co", "Co", "Co", "Co", "Co", "Co", "Co", "Co", "Co", "Co", "Co", "Co", "Co", "Co", "Co", "Co", "Co", "Co", "Co", "Co", "Co", "Co", "Co", "Co", "Co", "Co", "Co", "Co", "Co", "Co", "Co", "Co", "Co", "Co", "Co", "Ga", "Co", "Co", "Co", "Co", "Co", "Co", "Co", "Co", "Co", "Co", "Co", "Co", "Co", "Co", "Co", "Co", "Co", "Co", "Co", "Co", "Co", "Co", "Co", "Co", "Co", "Co", "Co", "Co", "Co", "Co", "Co", "Co", "Co", "Co", "Co", "Co", "Co", "Co", "Co", "Co", "Co", "Co", "Co", "Co", "Co"], "cell": [[6.178, 2.140122, 0.0], [1.2356, 6.420366, 0.0], [1.2356, -3.56687, 24.167073]], "positions": [[3.076569, 3.177998, 21.195644], [8.076203, 4.683512, 19.222769], [3.073672, -1.115567, 21.153318], [1.800318, -1.774116, 19.191894], [4.268927, 1.034038, 21.185253], [3.045061, 0.295814, 19.162863], [5.541858, 3.141113, 21.18172], [4.308179, 2.457695, 19.21027], [5.52573, -1.12399, 21.184423], [5.554257, 4.489155, 19.189356], [6.749548, 1.010434, 21.172272], [5.41532, 0.305938, 19.213952], [7.9944, 3.168649, 21.154359], [6.805554, 2.446301, 19.149739], [0.572365, 0.299906, 1.009089], [7.996584, 4.581061, 23.182417], [1.803226, 2.437244, 1.012304], [1.814942, -1.834197, 23.190678], [3.042959, 4.568859, 1.009793], [3.044492, 0.298027, 23.193468], [4.284716, 6.716877, 1.021722], [4.288816, 2.441079, 23.205929], [4.28357, 2.434272, 0.995272], [4.278506, -1.839614, 23.197442], [5.521114, 4.581764, 0.970269], [5.518411, 0.303619, 23.184831], [6.752936, 6.715457, 1.006427], [6.760682, 2.447823, 23.195281], [0.545464, 0.166452, 5.040062], [5.503743, 1.706792, 3.014825], [1.792353, 2.439175, 5.017781], [0.585037, 1.703795, 3.00384], [3.090965, 4.489777, 4.970896], [1.805836, 3.879767, 3.034187], [2.943935, 0.420213, 4.998624], [3.039113, 6.00055, 3.015549], [4.289328, 2.412787, 4.999418], [3.049512, 1.751749, 3.004346], [5.533577, 4.62138, 5.052201], [4.298202, 3.866191, 2.961835], [6.764053, 6.725, 5.064719], [5.504067, 6.020536, 2.995645], [1.396565, -1.633081, 15.11996], [6.23866, 0.306262, 17.102549], [4.911012, 3.900391, 15.13672], [3.499889, 3.635584, 17.144606], [7.181992, 2.940494, 15.10453], [5.729184, 2.770416, 17.105088], [3.299852, -0.068241, 15.117012], [1.896468, -0.311482, 17.087428], [6.846623, 5.415678, 15.118013], [4.179696, -1.103663, 17.082703], [2.950763, 2.357573, 15.145911], [7.639499, 4.204846, 17.068207], [5.253902, 1.422469, 15.149847], [3.849155, 1.244611, 17.139934], [2.61668, 4.811915, 11.125738], [6.145098, 0.332274, 13.099765], [4.906782, 3.892159, 11.136543], [3.493357, 3.683162, 13.092627], [7.20189, 2.980752, 11.133115], [5.786456, 2.771106, 13.09406], [3.327096, -0.077309, 11.12791], [1.910683, -0.289103, 13.083134], [6.859251, 5.421856, 11.147201], [5.435535, 5.215152, 13.098684], [2.975141, 2.361703, 11.13705], [1.557747, 2.154967, 13.105582], [5.260518, 1.44962, 11.13213], [3.85325, 1.245553, 13.095506], [2.534682, 4.886326, 7.134401], [7.364305, 6.748502, 9.112112], [4.857328, 3.84961, 7.177701], [3.486237, 3.710354, 9.093527], [1.108688, 0.914611, 7.124575], [5.816573, 2.772506, 9.089286], [4.640736, 6.260807, 7.138761], [1.925709, -0.272097, 9.100824], [6.866651, 5.418362, 7.148441], [5.455254, 5.202132, 9.128108], [2.991846, 2.3787, 7.056186], [1.583965, 2.18224, 9.105799], [5.267634, 1.489561, 7.109214], [3.846619, 1.252444, 9.071128]]}}], "run_times": ["r²SCAN lattice constants in the DFT code (2 atoms): 114 s on 16 vCPUs (AMD EPYC).", "r²SCAN equation of state in the DFT code (2 atoms): 35 s on 16 vCPUs (AMD EPYC).", "vibrations with the learned potential PET-OMat (96 atoms): 72 s on 16 vCPUs (AMD EPYC).", "search for sites, and vibrations, with the learned potential PET-OMat, 4 runs (80 to 96 atoms): 84 to 211 s each on 16 vCPUs (AMD EPYC, Intel Xeon).", "r²SCAN relaxation, 13 runs (80 to 96 atoms): 153 to 4,529 s each on 60 vCPUs (AMD EPYC, Intel Xeon).", "search for the boundary's structure with the learned potential PET-OMat, 3 runs (80 to 96 atoms): 78 to 117 s each on 16 vCPUs (Intel Xeon).", "r²SCAN relaxation (84 atoms): 2,105 s on 16 vCPUs (Intel Xeon)."]}